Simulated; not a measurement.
{"material": "In in Ta at 450 K", "family": "solutes at the grain boundaries of liners, plugs and other chip metals", "design": {"metal": "Ta", "solute": "In", "kelvin": 450}, "subject": "A solute's segregation to high-angle grain boundaries of a metal", "method": "The DFT code: r²SCAN with PAW at 420 eV and Gaussian smearing of 0.2 eV, extrapolated to none, with spin where the host is Co, and a starting spin on solutes that may keep one. One solute lies in a crystal of 96 to 128 atoms, or at one of three high-angle boundaries in a periodic bicrystal of 80 to 112. The learned potential PET-OMat (or PET-MAD, for Ti, and for O and F in Co, Mo and W) picks up to four sites at each, and DFT relaxes them. The boundaries' widths, the harmonic vibrations and the thermal expansion come from such a potential. White and Coghlan's isotherm combines the sites. Each energy is corrected, from DFT's stress, for the strain that the cell would release if the grain could swell or the boundary widen. The boundary's stiffness is the potential's.", "check_against_measurements": {"summary": "No usable free energy of one solute was found measured in any of these metals, so the checks are on others. On fourteen pairs in Cu, Ni, Al, Pt and Nb, the change between two solutes was 0.28 eV off, against 0.46 for predicting no change, and on ten in Fe it was 0.55 against 0.35, mostly since P and S were 1.1 and 0.7 eV too strong, with nearly every large change in the right direction. The measured values were about 0.6 of ours, so the error grows with the strength. Four pairs in hcp metals were checked, which is too few for a verdict. Ca and Y in Mg (−0.37 and −0.25 eV) were near the −0.32 and −0.27 that we derived from single boundaries' profiles (Mouhib 2024, whose own value from the peak is about −0.16, and Robson 2016). Co and Cr in Zr were too strong by 1.2 and 0.5 eV, against tracer diffusion's −0.07 and 0 (Corvalán Moya 2007), and the cause is unchecked. In an as-grown Ru film, which needn't be at equilibrium, one impurity that segregates in our calculation wasn't enriched at the boundaries (Wang and co-workers). Nothing checks the deepest site or the added volume, and the clean boundaries' energies, which the reports print, failed a check against hot metals, by threefold in W and Mo.", "properties": {"free energy of segregation to the boundaries": {"bar": "unchecked", "least_change_taken_as_resolved": "0.7 eV"}}, "failed": {"a clean boundary's energy": "an error in a change of 0.60 in the logarithm, against a bar of 0.30 and 0.50 for predicting no change"}}, "limits": "Three ordered boundaries stand for a polycrystal's. The sites fill independently, so solutes neither attract nor repel one another, beyond their own images 5 to 10 Å away. Whether the solute would dissolve or precipitate isn't tested. A site is set aside if the boundary rebuilds around it and stays so without the solute. In the small cell one grain can slide about 1 Å towards a solute. Such sites are kept, and their number is rough. A solute with no preference comes out near −0.05 eV, since the sites that are counted can make several monolayers. The boundaries in Ti, hcp Co and Au include twins or other boundaries of low energy, since some that are more general rebuild in the potential. r²SCAN in the DFT code gives hcp Co a fault of −75 mJ/m², against a measured 27 (Korner 1983), and magnetises Pd, which is held nonmagnetic here. The causes are unchecked. A solute with spin starts from one state in each cell, and no lower one is sought. In test cells of non-magnetic metals, of which only Cu's had a grain boundary, other starts lowered none by more than 0.13 eV, except Co in Au (0.7 eV). At the twist boundaries of Ti and hcp Co, the k-mesh lacks some of the cell's symmetry along its long axis, which the DFT code may warn of. The effect wasn't measured.", "values": [{"property": "volume that one dissolved atom adds", "value": 2.818, "unit": "Å³"}, {"property": "free energy of segregation to the boundaries", "value": -0.346, "unit": "eV"}, {"property": "segregation energy at the deepest site that was calculated", "value": -0.279, "unit": "eV"}], "free_energy_of_segregation_eV_by_kelvin": {"400": -0.334, "500": -0.36, "600": -0.388, "700": -0.417, "800": -0.448, "900": -0.48}, "report": "Ta is bcc here, with a = 3.305 Å and a bulk modulus of 202 GPa.\nIn the grain, In (in place of one Ta, 14 neighbours at 2.95–3.31 Å and the next at 4.68) changes the volume by +2.82 Å³, or +16% of one Ta atom's. The learned potential PET-OMat relaxed that cell, and r²SCAN relaxed it further.\nThe energy to move one In from the grain to each site, without vibrations, so that a negative one attracts it. The learned potential PET-OMat picked and first relaxed these sites, and r²SCAN in the DFT code relaxed them further wherever its forces asked for that. A site's number names a place in that clean boundary, and is the same for every solute in this metal. Its count can take in other sites that are nearly alike.\n  Σ11(332) tilt, clean 1.24 J/m² at 0 K:\n    -0.28 eV, counted as 7.8 sites/nm² (in place of one Ta, with the grains slid, 12 neighbours at 2.74–3.19 Å and the next at 4.41)\n    +0.03 eV, counted as 15.6 sites/nm² (in place of one Ta, with the grains slid, 14 neighbours at 2.92–3.50 Å and the next at 4.14)\n  Σ5(310) tilt, clean 1.55 J/m² at 0 K:\n    -0.21 eV, counted as 11.6 sites/nm² (in place of one Ta, 0.1 Å from site 2, 13 neighbours at 2.80–3.66 Å and the next at 4.49)\n    -0.09 eV, counted as 11.6 sites/nm² (in place of one Ta, 0.1 Å from site 3, 14 neighbours at 2.89–3.86 Å and the next at 4.53)\n    -0.04 eV, counted as 11.6 sites/nm² (in place of one Ta, 0.2 Å from site 1, with like sites only 2.94 Å apart, 12 neighbours at 2.78–3.43 Å and the next at 3.75)\n  Σ5(210) tilt, clean 1.50 J/m² at 0 K:\n    -0.26 eV, counted as 4.1 sites/nm² (in place of one Ta, 0.0 Å from site 2, 12 neighbours at 2.80–3.23 Å and the next at 4.45)\n    -0.20 eV, counted as 4.1 sites/nm² (in place of one Ta, 0.1 Å from site 3, with like sites only 2.63 Å apart, 12 neighbours at 2.75–3.31 Å and the next at 4.29)\n    -0.16 eV, counted as 4.1 sites/nm² (in place of one Ta, 0.1 Å from site 3, with like sites only 2.63 Å apart, 12 neighbours at 2.75–3.26 Å and the next at 4.29)\nTo the three boundaries together, at 450 K and a quarter of a monolayer, the free energy of segregation is -0.35 eV. It would be -0.22 without the vibrations and thermal expansion, which are the learned potential's, on the structures that it relaxed.", "cells": [{"cell": "clean grain", "k_mesh": [4, 4, 4], "energy_eV": -1272872.4726593425, "stress_GPa": [[-0.051, 0.0, -0.0], [0.0, -0.051, 0.0], [-0.0, 0.0, -0.051]], "total_site_moment_bohr_magnetons": 0.0, "start_made_by": "the ideal lattice", "start_angstrom": {"symbols": ["Ta", "Ta", "Ta", "Ta", "Ta", "Ta", "Ta", "Ta", "Ta", "Ta", "Ta", "Ta", "Ta", "Ta", "Ta", "Ta", "Ta", "Ta", "Ta", "Ta", "Ta", "Ta", "Ta", "Ta", "Ta", "Ta", "Ta", "Ta", "Ta", "Ta", "Ta", "Ta", "Ta", "Ta", "Ta", "Ta", "Ta", "Ta", "Ta", "Ta", "Ta", "Ta", "Ta", "Ta", "Ta", "Ta", "Ta", "Ta", "Ta", "Ta", "Ta", "Ta", "Ta", "Ta", "Ta", "Ta", "Ta", "Ta", "Ta", "Ta", "Ta", "Ta", "Ta", "Ta", "Ta", "Ta", "Ta", "Ta", "Ta", "Ta", "Ta", "Ta", "Ta", "Ta", "Ta", "Ta", "Ta", "Ta", "Ta", "Ta", "Ta", "Ta", "Ta", "Ta", "Ta", "Ta", "Ta", "Ta", "Ta", "Ta", "Ta", "Ta", "Ta", "Ta", "Ta", "Ta", "Ta", "Ta", "Ta", "Ta", "Ta", "Ta", "Ta", "Ta", "Ta", "Ta", "Ta", "Ta", "Ta", "Ta", "Ta", "Ta", "Ta", "Ta", "Ta", "Ta", "Ta", "Ta", "Ta", "Ta", "Ta", "Ta", "Ta", "Ta", "Ta", "Ta", "Ta", "Ta"], "cell": [[13.2208, 0.0, 0.0], [0.0, 13.2208, 0.0], [0.0, 0.0, 13.2208]], "positions": [[0.0, 0.0, 0.0], [1.6526, 1.6526, 1.6526], [0.0, 0.0, 3.3052], [1.6526, 1.6526, 4.9578], [0.0, 0.0, 6.6104], [1.6526, 1.6526, 8.263], [0.0, 0.0, 9.9156], [1.6526, 1.6526, 11.5682], [0.0, 3.3052, 0.0], [1.6526, 4.9578, 1.6526], [0.0, 3.3052, 3.3052], [1.6526, 4.9578, 4.9578], [0.0, 3.3052, 6.6104], [1.6526, 4.9578, 8.263], [0.0, 3.3052, 9.9156], [1.6526, 4.9578, 11.5682], [0.0, 6.6104, 0.0], [1.6526, 8.263, 1.6526], [0.0, 6.6104, 3.3052], [1.6526, 8.263, 4.9578], [0.0, 6.6104, 6.6104], [1.6526, 8.263, 8.263], [0.0, 6.6104, 9.9156], [1.6526, 8.263, 11.5682], [0.0, 9.9156, 0.0], [1.6526, 11.5682, 1.6526], [0.0, 9.9156, 3.3052], [1.6526, 11.5682, 4.9578], [0.0, 9.9156, 6.6104], [1.6526, 11.5682, 8.263], [0.0, 9.9156, 9.9156], [1.6526, 11.5682, 11.5682], [3.3052, 0.0, 0.0], [4.9578, 1.6526, 1.6526], [3.3052, 0.0, 3.3052], [4.9578, 1.6526, 4.9578], [3.3052, 0.0, 6.6104], [4.9578, 1.6526, 8.263], [3.3052, 0.0, 9.9156], [4.9578, 1.6526, 11.5682], [3.3052, 3.3052, 0.0], [4.9578, 4.9578, 1.6526], [3.3052, 3.3052, 3.3052], [4.9578, 4.9578, 4.9578], [3.3052, 3.3052, 6.6104], [4.9578, 4.9578, 8.263], [3.3052, 3.3052, 9.9156], [4.9578, 4.9578, 11.5682], [3.3052, 6.6104, 0.0], [4.9578, 8.263, 1.6526], [3.3052, 6.6104, 3.3052], [4.9578, 8.263, 4.9578], [3.3052, 6.6104, 6.6104], [4.9578, 8.263, 8.263], [3.3052, 6.6104, 9.9156], [4.9578, 8.263, 11.5682], [3.3052, 9.9156, 0.0], [4.9578, 11.5682, 1.6526], [3.3052, 9.9156, 3.3052], [4.9578, 11.5682, 4.9578], [3.3052, 9.9156, 6.6104], [4.9578, 11.5682, 8.263], [3.3052, 9.9156, 9.9156], [4.9578, 11.5682, 11.5682], [6.6104, 0.0, 0.0], [8.263, 1.6526, 1.6526], [6.6104, 0.0, 3.3052], [8.263, 1.6526, 4.9578], [6.6104, 0.0, 6.6104], [8.263, 1.6526, 8.263], [6.6104, 0.0, 9.9156], [8.263, 1.6526, 11.5682], [6.6104, 3.3052, 0.0], [8.263, 4.9578, 1.6526], [6.6104, 3.3052, 3.3052], [8.263, 4.9578, 4.9578], [6.6104, 3.3052, 6.6104], [8.263, 4.9578, 8.263], [6.6104, 3.3052, 9.9156], [8.263, 4.9578, 11.5682], [6.6104, 6.6104, 0.0], [8.263, 8.263, 1.6526], [6.6104, 6.6104, 3.3052], [8.263, 8.263, 4.9578], [6.6104, 6.6104, 6.6104], [8.263, 8.263, 8.263], [6.6104, 6.6104, 9.9156], [8.263, 8.263, 11.5682], [6.6104, 9.9156, 0.0], [8.263, 11.5682, 1.6526], [6.6104, 9.9156, 3.3052], [8.263, 11.5682, 4.9578], [6.6104, 9.9156, 6.6104], [8.263, 11.5682, 8.263], [6.6104, 9.9156, 9.9156], [8.263, 11.5682, 11.5682], [9.9156, 0.0, 0.0], [11.5682, 1.6526, 1.6526], [9.9156, 0.0, 3.3052], [11.5682, 1.6526, 4.9578], [9.9156, 0.0, 6.6104], [11.5682, 1.6526, 8.263], [9.9156, 0.0, 9.9156], [11.5682, 1.6526, 11.5682], [9.9156, 3.3052, 0.0], [11.5682, 4.9578, 1.6526], [9.9156, 3.3052, 3.3052], [11.5682, 4.9578, 4.9578], [9.9156, 3.3052, 6.6104], [11.5682, 4.9578, 8.263], [9.9156, 3.3052, 9.9156], [11.5682, 4.9578, 11.5682], [9.9156, 6.6104, 0.0], [11.5682, 8.263, 1.6526], [9.9156, 6.6104, 3.3052], [11.5682, 8.263, 4.9578], [9.9156, 6.6104, 6.6104], [11.5682, 8.263, 8.263], [9.9156, 6.6104, 9.9156], [11.5682, 8.263, 11.5682], [9.9156, 9.9156, 0.0], [11.5682, 11.5682, 1.6526], [9.9156, 9.9156, 3.3052], [11.5682, 11.5682, 4.9578], [9.9156, 9.9156, 6.6104], [11.5682, 11.5682, 8.263], [9.9156, 9.9156, 9.9156], [11.5682, 11.5682, 11.5682]]}, "relaxed_by_dft_angstrom": {"symbols": ["Ta", "Ta", "Ta", "Ta", "Ta", "Ta", "Ta", "Ta", "Ta", "Ta", "Ta", "Ta", "Ta", "Ta", "Ta", "Ta", "Ta", "Ta", "Ta", "Ta", "Ta", "Ta", "Ta", "Ta", "Ta", "Ta", "Ta", "Ta", "Ta", "Ta", "Ta", "Ta", "Ta", "Ta", "Ta", "Ta", "Ta", "Ta", "Ta", "Ta", "Ta", "Ta", "Ta", "Ta", "Ta", "Ta", "Ta", "Ta", "Ta", "Ta", "Ta", "Ta", "Ta", "Ta", "Ta", "Ta", "Ta", "Ta", "Ta", "Ta", "Ta", "Ta", "Ta", "Ta", "Ta", "Ta", "Ta", "Ta", "Ta", "Ta", "Ta", "Ta", "Ta", "Ta", "Ta", "Ta", "Ta", "Ta", "Ta", "Ta", "Ta", "Ta", "Ta", "Ta", "Ta", "Ta", "Ta", "Ta", "Ta", "Ta", "Ta", "Ta", "Ta", "Ta", "Ta", "Ta", "Ta", "Ta", "Ta", "Ta", "Ta", "Ta", "Ta", "Ta", "Ta", "Ta", "Ta", "Ta", "Ta", "Ta", "Ta", "Ta", "Ta", "Ta", "Ta", "Ta", "Ta", "Ta", "Ta", "Ta", "Ta", "Ta", "Ta", "Ta", "Ta", "Ta", "Ta", "Ta"], "cell": [[13.2208, 0.0, 0.0], [0.0, 13.2208, 0.0], [0.0, 0.0, 13.2208]], "positions": [[-0.0, -0.0, -0.0], [1.6526, 1.6526, 1.6526], [-0.0, -0.0, 3.3052], [1.6526, 1.6526, 4.9578], [-0.0, -0.0, 6.6104], [1.6526, 1.6526, 8.263], [-0.0, -0.0, 9.9156], [1.6526, 1.6526, 11.5682], [-0.0, 3.3052, -0.0], [1.6526, 4.9578, 1.6526], [-0.0, 3.3052, 3.3052], [1.6526, 4.9578, 4.9578], [-0.0, 3.3052, 6.6104], [1.6526, 4.9578, 8.263], [-0.0, 3.3052, 9.9156], [1.6526, 4.9578, 11.5682], [-0.0, 6.6104, -0.0], [1.6526, 8.263, 1.6526], [-0.0, 6.6104, 3.3052], [1.6526, 8.263, 4.9578], [-0.0, 6.6104, 6.6104], [1.6526, 8.263, 8.263], [-0.0, 6.6104, 9.9156], [1.6526, 8.263, 11.5682], [-0.0, 9.9156, -0.0], [1.6526, 11.5682, 1.6526], [-0.0, 9.9156, 3.3052], [1.6526, 11.5682, 4.9578], [-0.0, 9.9156, 6.6104], [1.6526, 11.5682, 8.263], [-0.0, 9.9156, 9.9156], [1.6526, 11.5682, 11.5682], [3.3052, -0.0, -0.0], [4.9578, 1.6526, 1.6526], [3.3052, -0.0, 3.3052], [4.9578, 1.6526, 4.9578], [3.3052, -0.0, 6.6104], [4.9578, 1.6526, 8.263], [3.3052, -0.0, 9.9156], [4.9578, 1.6526, 11.5682], [3.3052, 3.3052, -0.0], [4.9578, 4.9578, 1.6526], [3.3052, 3.3052, 3.3052], [4.9578, 4.9578, 4.9578], [3.3052, 3.3052, 6.6104], [4.9578, 4.9578, 8.263], [3.3052, 3.3052, 9.9156], [4.9578, 4.9578, 11.5682], [3.3052, 6.6104, -0.0], [4.9578, 8.263, 1.6526], [3.3052, 6.6104, 3.3052], [4.9578, 8.263, 4.9578], [3.3052, 6.6104, 6.6104], [4.9578, 8.263, 8.263], [3.3052, 6.6104, 9.9156], [4.9578, 8.263, 11.5682], [3.3052, 9.9156, -0.0], [4.9578, 11.5682, 1.6526], [3.3052, 9.9156, 3.3052], [4.9578, 11.5682, 4.9578], [3.3052, 9.9156, 6.6104], [4.9578, 11.5682, 8.263], [3.3052, 9.9156, 9.9156], [4.9578, 11.5682, 11.5682], [6.6104, -0.0, -0.0], [8.263, 1.6526, 1.6526], [6.6104, -0.0, 3.3052], [8.263, 1.6526, 4.9578], [6.6104, -0.0, 6.6104], [8.263, 1.6526, 8.263], [6.6104, -0.0, 9.9156], [8.263, 1.6526, 11.5682], [6.6104, 3.3052, -0.0], [8.263, 4.9578, 1.6526], [6.6104, 3.3052, 3.3052], [8.263, 4.9578, 4.9578], [6.6104, 3.3052, 6.6104], [8.263, 4.9578, 8.263], [6.6104, 3.3052, 9.9156], [8.263, 4.9578, 11.5682], [6.6104, 6.6104, -0.0], [8.263, 8.263, 1.6526], [6.6104, 6.6104, 3.3052], [8.263, 8.263, 4.9578], [6.6104, 6.6104, 6.6104], [8.263, 8.263, 8.263], [6.6104, 6.6104, 9.9156], [8.263, 8.263, 11.5682], [6.6104, 9.9156, -0.0], [8.263, 11.5682, 1.6526], [6.6104, 9.9156, 3.3052], [8.263, 11.5682, 4.9578], [6.6104, 9.9156, 6.6104], [8.263, 11.5682, 8.263], [6.6104, 9.9156, 9.9156], [8.263, 11.5682, 11.5682], [9.9156, -0.0, -0.0], [11.5682, 1.6526, 1.6526], [9.9156, -0.0, 3.3052], [11.5682, 1.6526, 4.9578], [9.9156, -0.0, 6.6104], [11.5682, 1.6526, 8.263], [9.9156, -0.0, 9.9156], [11.5682, 1.6526, 11.5682], [9.9156, 3.3052, -0.0], [11.5682, 4.9578, 1.6526], [9.9156, 3.3052, 3.3052], [11.5682, 4.9578, 4.9578], [9.9156, 3.3052, 6.6104], [11.5682, 4.9578, 8.263], [9.9156, 3.3052, 9.9156], [11.5682, 4.9578, 11.5682], [9.9156, 6.6104, -0.0], [11.5682, 8.263, 1.6526], [9.9156, 6.6104, 3.3052], [11.5682, 8.263, 4.9578], [9.9156, 6.6104, 6.6104], [11.5682, 8.263, 8.263], [9.9156, 6.6104, 9.9156], [11.5682, 8.263, 11.5682], [9.9156, 9.9156, -0.0], [11.5682, 11.5682, 1.6526], [9.9156, 9.9156, 3.3052], [11.5682, 11.5682, 4.9578], [9.9156, 9.9156, 6.6104], [11.5682, 11.5682, 8.263], [9.9156, 9.9156, 9.9156], [11.5682, 11.5682, 11.5682]]}}, {"cell": "grain with one In", "site": "in place of one Ta, 14 neighbours at 2.95–3.31 Å and the next at 4.68", "energy_from_the_grain_eV": 0.0, "k_mesh": [4, 4, 4], "energy_eV": -1268539.9426025178, "stress_GPa": [[-0.2977, -0.0, -0.0], [-0.0, -0.2977, -0.0], [-0.0, -0.0, -0.2977]], "total_site_moment_bohr_magnetons": 0.0, "start_made_by": "relaxation in the learned potential PET-OMat", "start_angstrom": {"symbols": ["In", "Ta", "Ta", "Ta", "Ta", "Ta", "Ta", "Ta", "Ta", "Ta", "Ta", "Ta", "Ta", "Ta", "Ta", "Ta", "Ta", "Ta", "Ta", "Ta", "Ta", "Ta", "Ta", "Ta", "Ta", "Ta", "Ta", "Ta", "Ta", "Ta", "Ta", "Ta", "Ta", "Ta", "Ta", "Ta", "Ta", "Ta", "Ta", "Ta", "Ta", "Ta", "Ta", "Ta", "Ta", "Ta", "Ta", "Ta", "Ta", "Ta", "Ta", "Ta", "Ta", "Ta", "Ta", "Ta", "Ta", "Ta", "Ta", "Ta", "Ta", "Ta", "Ta", "Ta", "Ta", "Ta", "Ta", "Ta", "Ta", "Ta", "Ta", "Ta", "Ta", "Ta", "Ta", "Ta", "Ta", "Ta", "Ta", "Ta", "Ta", "Ta", "Ta", "Ta", "Ta", "Ta", "Ta", "Ta", "Ta", "Ta", "Ta", "Ta", "Ta", "Ta", "Ta", "Ta", "Ta", "Ta", "Ta", "Ta", "Ta", "Ta", "Ta", "Ta", "Ta", "Ta", "Ta", "Ta", "Ta", "Ta", "Ta", "Ta", "Ta", "Ta", "Ta", "Ta", "Ta", "Ta", "Ta", "Ta", "Ta", "Ta", "Ta", "Ta", "Ta", "Ta", "Ta", "Ta"], "cell": [[13.2208, 0.0, 0.0], [0.0, 13.2208, 0.0], [0.0, 0.0, 13.2208]], "positions": [[0.000457, 0.001355, 0.004553], [1.701559, 1.702457, 1.705654], [0.000457, 0.001355, 3.312104], [1.648288, 1.649186, 4.948978], [0.000457, 0.001355, 6.614953], [1.648288, 1.649186, 8.280928], [0.000457, 0.001355, 9.917802], [1.701559, 1.702457, 11.524251], [0.000457, 3.308907, 0.004553], [1.648288, 4.94578, 1.652384], [0.000457, 3.310824, 3.314022], [1.651806, 4.964188, 4.967385], [0.000457, 3.30314, 6.614953], [1.651806, 4.964188, 8.26252], [0.000457, 3.310824, 9.915884], [1.648288, 4.94578, 11.577522], [0.000457, 6.611755, 0.004553], [1.648288, 8.27773, 1.652384], [0.000457, 6.611755, 3.306337], [1.651806, 8.259323, 4.967385], [0.000457, 6.611755, 6.614953], [1.651806, 8.259323, 8.26252], [0.000457, 6.611755, 9.923568], [1.648288, 8.27773, 11.577522], [0.000457, 9.914604, 0.004553], [1.701559, 11.521054, 1.705654], [0.000457, 9.912687, 3.314022], [1.648288, 11.574324, 4.948978], [0.000457, 9.920371, 6.614953], [1.648288, 11.574324, 8.280928], [0.000457, 9.912687, 9.915884], [1.701559, 11.521054, 11.524251], [3.308008, 0.001355, 0.004553], [4.944882, 1.649186, 1.652384], [3.309926, 0.001355, 3.314022], [4.96329, 1.652705, 4.967385], [3.302242, 0.001355, 6.614953], [4.96329, 1.652705, 8.26252], [3.309926, 0.001355, 9.915884], [4.944882, 1.649186, 11.577522], [3.309926, 3.310824, 0.004553], [4.96329, 4.964188, 1.655902], [3.324611, 3.325509, 3.328707], [4.959636, 4.960534, 4.963731], [3.299768, 3.300666, 6.614953], [4.959636, 4.960534, 8.266174], [3.324611, 3.325509, 9.901199], [4.96329, 4.964188, 11.574004], [3.302242, 6.611755, 0.004553], [4.96329, 8.259323, 1.655902], [3.299768, 6.611755, 3.303863], [4.959636, 8.262977, 4.963731], [3.305602, 6.611755, 6.614953], [4.959636, 8.262977, 8.266174], [3.299768, 6.611755, 9.926042], [4.96329, 8.259323, 11.574004], [3.309926, 9.912687, 0.004553], [4.944882, 11.574324, 1.652384], [3.324611, 9.898001, 3.328707], [4.96329, 11.570806, 4.967385], [3.299768, 9.922845, 6.614953], [4.96329, 11.570806, 8.26252], [3.324611, 9.898001, 9.901199], [4.944882, 11.574324, 11.577522], [6.610857, 0.001355, 0.004553], [8.276832, 1.649186, 1.652384], [6.610857, 0.001355, 3.306337], [8.258425, 1.652705, 4.967385], [6.610857, 0.001355, 6.614953], [8.258425, 1.652705, 8.26252], [6.610857, 0.001355, 9.923568], [8.276832, 1.649186, 11.577522], [6.610857, 3.30314, 0.004553], [8.258425, 4.964188, 1.655902], [6.610857, 3.300666, 3.303863], [8.262079, 4.960534, 4.963731], [6.610857, 3.3065, 6.614953], [8.262079, 4.960534, 8.266174], [6.610857, 3.300666, 9.926042], [8.258425, 4.964188, 11.574004], [6.610857, 6.611755, 0.004553], [8.258425, 8.259323, 1.655902], [6.610857, 6.611755, 3.309698], [8.262079, 8.262977, 4.963731], [6.610857, 6.611755, 6.614953], [8.262079, 8.262977, 8.266174], [6.610857, 6.611755, 9.920208], [8.258425, 8.259323, 11.574004], [6.610857, 9.920371, 0.004553], [8.276832, 11.574324, 1.652384], [6.610857, 9.922845, 3.303863], [8.258425, 11.570806, 4.967385], [6.610857, 9.917011, 6.614953], [8.258425, 11.570806, 8.26252], [6.610857, 9.922845, 9.926042], [8.276832, 11.574324, 11.577522], [9.913706, 0.001355, 0.004553], [11.520156, 1.702457, 1.705654], [9.911788, 0.001355, 3.314022], [11.573426, 1.649186, 4.948978], [9.919473, 0.001355, 6.614953], [11.573426, 1.649186, 8.280928], [9.911788, 0.001355, 9.915884], [11.520156, 1.702457, 11.524251], [9.911788, 3.310824, 0.004553], [11.573426, 4.94578, 1.652384], [9.897103, 3.325509, 3.328707], [11.569908, 4.964188, 4.967385], [9.921947, 3.300666, 6.614953], [11.569908, 4.964188, 8.26252], [9.897103, 3.325509, 9.901199], [11.573426, 4.94578, 11.577522], [9.919473, 6.611755, 0.004553], [11.573426, 8.27773, 1.652384], [9.921947, 6.611755, 3.303863], [11.569908, 8.259323, 4.967385], [9.916112, 6.611755, 6.614953], [11.569908, 8.259323, 8.26252], [9.921947, 6.611755, 9.926042], [11.573426, 8.27773, 11.577522], [9.911788, 9.912687, 0.004553], [11.520156, 11.521054, 1.705654], [9.897103, 9.898001, 3.328707], [11.573426, 11.574324, 4.948978], [9.921947, 9.922845, 6.614953], [11.573426, 11.574324, 8.280928], [9.897103, 9.898001, 9.901199], [11.520156, 11.521054, 11.524251]]}, "relaxed_by_dft_angstrom": {"symbols": ["In", "Ta", "Ta", "Ta", "Ta", "Ta", "Ta", "Ta", "Ta", "Ta", "Ta", "Ta", "Ta", "Ta", "Ta", "Ta", "Ta", "Ta", "Ta", "Ta", "Ta", "Ta", "Ta", "Ta", "Ta", "Ta", "Ta", "Ta", "Ta", "Ta", "Ta", "Ta", "Ta", "Ta", "Ta", "Ta", "Ta", "Ta", "Ta", "Ta", "Ta", "Ta", "Ta", "Ta", "Ta", "Ta", "Ta", "Ta", "Ta", "Ta", "Ta", "Ta", "Ta", "Ta", "Ta", "Ta", "Ta", "Ta", "Ta", "Ta", "Ta", "Ta", "Ta", "Ta", "Ta", "Ta", "Ta", "Ta", "Ta", "Ta", "Ta", "Ta", "Ta", "Ta", "Ta", "Ta", "Ta", "Ta", "Ta", "Ta", "Ta", "Ta", "Ta", "Ta", "Ta", "Ta", "Ta", "Ta", "Ta", "Ta", "Ta", "Ta", "Ta", "Ta", "Ta", "Ta", "Ta", "Ta", "Ta", "Ta", "Ta", "Ta", "Ta", "Ta", "Ta", "Ta", "Ta", "Ta", "Ta", "Ta", "Ta", "Ta", "Ta", "Ta", "Ta", "Ta", "Ta", "Ta", "Ta", "Ta", "Ta", "Ta", "Ta", "Ta", "Ta", "Ta", "Ta", "Ta"], "cell": [[13.2208, 0.0, 0.0], [0.0, 13.2208, 0.0], [0.0, 0.0, 13.2208]], "positions": [[0.000457, 0.001355, 0.004553], [1.706068, 1.706967, 1.710164], [0.000457, 0.001355, 3.319286], [1.649409, 1.650307, 4.956379], [0.000457, 0.001355, 6.614953], [1.649409, 1.650307, 8.273527], [0.000457, 0.001355, 9.91062], [1.706068, 1.706967, 11.519742], [0.000457, 3.316089, 0.004553], [1.649409, 4.953181, 1.653505], [0.000457, 3.307716, 3.310914], [1.650024, 4.961974, 4.965172], [0.000457, 3.306612, 6.614953], [1.650024, 4.961974, 8.264734], [0.000457, 3.307716, 9.918992], [1.649409, 4.953181, 11.576401], [0.000457, 6.611755, 0.004553], [1.649409, 8.270329, 1.653505], [0.000457, 6.611755, 3.309809], [1.650024, 8.261537, 4.965172], [0.000457, 6.611755, 6.614953], [1.650024, 8.261537, 8.264734], [0.000457, 6.611755, 9.920096], [1.649409, 8.270329, 11.576401], [0.000457, 9.907422, 0.004553], [1.706068, 11.516544, 1.710164], [0.000457, 9.915794, 3.310914], [1.649409, 11.573203, 4.956379], [0.000457, 9.916899, 6.614953], [1.649409, 11.573203, 8.273527], [0.000457, 9.915794, 9.918992], [1.706068, 11.516544, 11.519742], [3.31519, 0.001355, 0.004553], [4.952283, 1.650307, 1.653505], [3.306818, 0.001355, 3.310914], [4.961076, 1.650923, 4.965172], [3.305714, 0.001355, 6.614953], [4.961076, 1.650923, 8.264734], [3.306818, 0.001355, 9.918992], [4.952283, 1.650307, 11.576401], [3.306818, 3.307716, 0.004553], [4.961076, 4.961974, 1.65412], [3.323622, 3.32452, 3.327718], [4.95941, 4.960308, 4.963505], [3.297701, 3.298599, 6.614953], [4.95941, 4.960308, 8.2664], [3.323622, 3.32452, 9.902188], [4.961076, 4.961974, 11.575786], [3.305714, 6.611755, 0.004553], [4.961076, 8.261537, 1.65412], [3.297701, 6.611755, 3.301797], [4.95941, 8.263203, 4.963505], [3.3117, 6.611755, 6.614953], [4.95941, 8.263203, 8.2664], [3.297701, 6.611755, 9.928109], [4.961076, 8.261537, 11.575786], [3.306818, 9.915794, 0.004553], [4.952283, 11.573203, 1.653505], [3.323622, 9.89899, 3.327718], [4.961076, 11.572588, 4.965172], [3.297701, 9.924911, 6.614953], [4.961076, 11.572588, 8.264734], [3.323622, 9.89899, 9.902188], [4.952283, 11.573203, 11.576401], [6.610857, 0.001355, 0.004553], [8.269431, 1.650307, 1.653505], [6.610857, 0.001355, 3.309809], [8.260638, 1.650923, 4.965172], [6.610857, 0.001355, 6.614953], [8.260638, 1.650923, 8.264734], [6.610857, 0.001355, 9.920096], [8.269431, 1.650307, 11.576401], [6.610857, 3.306612, 0.004553], [8.260638, 4.961974, 1.65412], [6.610857, 3.298599, 3.301797], [8.262305, 4.960308, 4.963505], [6.610857, 3.312599, 6.614953], [8.262305, 4.960308, 8.2664], [6.610857, 3.298599, 9.928109], [8.260638, 4.961974, 11.575786], [6.610857, 6.611755, 0.004553], [8.260638, 8.261537, 1.65412], [6.610857, 6.611755, 3.315796], [8.262305, 8.263203, 4.963505], [6.610857, 6.611755, 6.614953], [8.262305, 8.263203, 8.2664], [6.610857, 6.611755, 9.91411], [8.260638, 8.261537, 11.575786], [6.610857, 9.916899, 0.004553], [8.269431, 11.573203, 1.653505], [6.610857, 9.924911, 3.301797], [8.260638, 11.572588, 4.965172], [6.610857, 9.910912, 6.614953], [8.260638, 11.572588, 8.264734], [6.610857, 9.924911, 9.928109], [8.269431, 11.573203, 11.576401], [9.906524, 0.001355, 0.004553], [11.515646, 1.706967, 1.710164], [9.914896, 0.001355, 3.310914], [11.572305, 1.650307, 4.956379], [9.916001, 0.001355, 6.614953], [11.572305, 1.650307, 8.273527], [9.914896, 0.001355, 9.918992], [11.515646, 1.706967, 11.519742], [9.914896, 3.307716, 0.004553], [11.572305, 4.953181, 1.653505], [9.898092, 3.32452, 3.327718], [11.57169, 4.961974, 4.965172], [9.924013, 3.298599, 6.614953], [11.57169, 4.961974, 8.264734], [9.898092, 3.32452, 9.902188], [11.572305, 4.953181, 11.576401], [9.916001, 6.611755, 0.004553], [11.572305, 8.270329, 1.653505], [9.924013, 6.611755, 3.301797], [11.57169, 8.261537, 4.965172], [9.910014, 6.611755, 6.614953], [11.57169, 8.261537, 8.264734], [9.924013, 6.611755, 9.928109], [11.572305, 8.270329, 11.576401], [9.914896, 9.915794, 0.004553], [11.515646, 11.516544, 1.710164], [9.898092, 9.89899, 3.327718], [11.572305, 11.573203, 4.956379], [9.924013, 9.924911, 6.614953], [11.572305, 11.573203, 8.273527], [9.898092, 9.89899, 9.902188], [11.515646, 11.516544, 11.519742]]}}, {"cell": "clean Σ11(332) tilt boundary", "k_mesh": [4, 6, 1], "energy_eV": -795537.3763485311, "stress_GPa": [[-1.1712, 0.0, -0.0], [0.0, -0.2354, -0.0], [-0.0, -0.0, 0.5971]], "total_site_moment_bohr_magnetons": 0.0, "start_made_by": "relaxation in the learned potential PET-OMat", "start_angstrom": {"symbols": ["Ta", "Ta", "Ta", "Ta", "Ta", "Ta", "Ta", "Ta", "Ta", "Ta", "Ta", "Ta", "Ta", "Ta", "Ta", "Ta", "Ta", "Ta", "Ta", "Ta", "Ta", "Ta", "Ta", "Ta", "Ta", "Ta", "Ta", "Ta", "Ta", "Ta", "Ta", "Ta", "Ta", "Ta", "Ta", "Ta", "Ta", "Ta", "Ta", "Ta", "Ta", "Ta", "Ta", "Ta", "Ta", "Ta", "Ta", "Ta", "Ta", "Ta", "Ta", "Ta", "Ta", "Ta", "Ta", "Ta", "Ta", "Ta", "Ta", "Ta", "Ta", "Ta", "Ta", "Ta", "Ta", "Ta", "Ta", "Ta", "Ta", "Ta", "Ta", "Ta", "Ta", "Ta", "Ta", "Ta", "Ta", "Ta", "Ta", "Ta"], "cell": [[9.348517, -0.0, 0.0], [0.0, 5.481054, 0.0], [0.0, 0.0, 28.438871]], "positions": [[5.85317, 3.288017, 21.998238], [8.190299, 1.697845, 22.157247], [5.85317, 0.303761, 23.309575], [8.190299, 4.204985, 23.75922], [5.85317, 2.772866, 24.645534], [8.190299, 1.244891, 25.220324], [5.85317, 5.255271, 26.006333], [8.190299, 3.755041, 26.669525], [5.85317, 2.259734, 27.398179], [8.190299, 0.774273, 28.089296], [1.178911, 4.753083, 0.368578], [3.51604, 3.267622, 1.059695], [1.178911, 1.772315, 1.788349], [3.51604, 0.272085, 2.45154], [1.178911, 4.282465, 3.23755], [3.51604, 2.75449, 3.81234], [1.178911, 1.322371, 4.698653], [3.51604, 5.223596, 5.148298], [1.178911, 3.829511, 6.300626], [3.51604, 2.239339, 6.459635], [5.85317, 0.54749, 20.679071], [3.51604, 4.438372, 20.520062], [5.85317, 3.044288, 19.367734], [3.51604, 1.464458, 18.918089], [5.85317, 0.032339, 18.031776], [3.51604, 3.985418, 17.456985], [5.85317, 2.514744, 16.670976], [3.51604, 1.014514, 16.007784], [5.85317, 5.000261, 15.27913], [3.51604, 3.5148, 14.588013], [5.85317, 2.012556, 13.86986], [3.51604, 0.527095, 13.178743], [5.85317, 4.512842, 12.450089], [3.51604, 3.012612, 11.786898], [5.85317, 1.541938, 11.000888], [3.51604, 5.495017, 10.426098], [5.85317, 4.062898, 9.539785], [3.51604, 2.483068, 9.09014], [5.85317, 1.088984, 7.937812], [3.51604, 4.979866, 7.778803], [1.178911, 3.288017, 21.998238], [3.51604, 1.697845, 22.157247], [1.178911, 0.303761, 23.309575], [3.51604, 4.204985, 23.75922], [1.178911, 2.772866, 24.645534], [3.51604, 1.244891, 25.220324], [1.178911, 5.255271, 26.006333], [3.51604, 3.755041, 26.669525], [1.178911, 2.259734, 27.398179], [3.51604, 0.774273, 28.089296], [5.85317, 4.753083, 0.368578], [8.190299, 3.267622, 1.059695], [5.85317, 1.772315, 1.788349], [8.190299, 0.272085, 2.45154], [5.85317, 4.282465, 3.23755], [8.190299, 2.75449, 3.81234], [5.85317, 1.322371, 4.698653], [8.190299, 5.223596, 5.148298], [5.85317, 3.829511, 6.300626], [8.190299, 2.239339, 6.459635], [1.178911, 0.54749, 20.679071], [8.190299, 4.438372, 20.520062], [1.178911, 3.044288, 19.367734], [8.190299, 1.464458, 18.918089], [1.178911, 0.032339, 18.031776], [8.190299, 3.985418, 17.456985], [1.178911, 2.514744, 16.670976], [8.190299, 1.014514, 16.007784], [1.178911, 5.000261, 15.27913], [8.190299, 3.5148, 14.588013], [1.178911, 2.012556, 13.86986], [8.190299, 0.527095, 13.178743], [1.178911, 4.512842, 12.450089], [8.190299, 3.012612, 11.786898], [1.178911, 1.541938, 11.000888], [8.190299, 5.495017, 10.426098], [1.178911, 4.062898, 9.539785], [8.190299, 2.483068, 9.09014], [1.178911, 1.088984, 7.937812], [8.190299, 4.979866, 7.778803]]}, "relaxed_by_dft_angstrom": {"symbols": ["Ta", "Ta", "Ta", "Ta", "Ta", "Ta", "Ta", "Ta", "Ta", "Ta", "Ta", "Ta", "Ta", "Ta", "Ta", "Ta", "Ta", "Ta", "Ta", "Ta", "Ta", "Ta", "Ta", "Ta", "Ta", "Ta", "Ta", "Ta", "Ta", "Ta", "Ta", "Ta", "Ta", "Ta", "Ta", "Ta", "Ta", "Ta", "Ta", "Ta", "Ta", "Ta", "Ta", "Ta", "Ta", "Ta", "Ta", "Ta", "Ta", "Ta", "Ta", "Ta", "Ta", "Ta", "Ta", "Ta", "Ta", "Ta", "Ta", "Ta", "Ta", "Ta", "Ta", "Ta", "Ta", "Ta", "Ta", "Ta", "Ta", "Ta", "Ta", "Ta", "Ta", "Ta", "Ta", "Ta", "Ta", "Ta", "Ta", "Ta"], "cell": [[9.348517, 0.0, 0.0], [0.0, 5.481054, 0.0], [0.0, 0.0, 28.438871]], "positions": [[5.85317, 3.276907, 22.007312], [8.190299, 1.690925, 22.125969], [5.85317, 0.286751, 23.280063], [8.190299, 4.209502, 23.778379], [5.85317, 2.76092, 24.634595], [8.190299, 1.24872, 25.24678], [5.85317, 5.25203, 25.992654], [8.190299, 3.761861, 26.69059], [5.85317, 2.259478, 27.392755], [8.190299, 0.776285, 28.102519], [1.178911, 4.751072, 0.355355], [3.51604, 3.267878, 1.065118], [1.178911, 1.765496, 1.767283], [3.51604, 0.275326, 2.46522], [1.178911, 4.278636, 3.211094], [3.51604, 2.766436, 3.823278], [1.178911, 1.317854, 4.679494], [3.51604, 5.240605, 5.17781], [1.178911, 3.836431, 6.331905], [3.51604, 2.250449, 6.450561], [5.85317, 0.53638, 20.669997], [3.51604, 4.431452, 20.55134], [5.85317, 3.027278, 19.397246], [3.51604, 1.468975, 18.89893], [5.85317, 0.020393, 18.042714], [3.51604, 3.989247, 17.430529], [5.85317, 2.511503, 16.684655], [3.51604, 1.021334, 15.986719], [5.85317, 5.000005, 15.284554], [3.51604, 3.516812, 14.57479], [5.85317, 2.010545, 13.883083], [3.51604, 0.527351, 13.17332], [5.85317, 4.506023, 12.471155], [3.51604, 3.015853, 11.773218], [5.85317, 1.538109, 11.027344], [3.51604, 5.506963, 10.41516], [5.85317, 4.058381, 9.558944], [3.51604, 2.500078, 9.060628], [5.85317, 1.095904, 7.906533], [3.51604, 4.990976, 7.787877], [1.178911, 3.276907, 22.007312], [3.51604, 1.690925, 22.125969], [1.178911, 0.286751, 23.280063], [3.51604, 4.209502, 23.778379], [1.178911, 2.76092, 24.634595], [3.51604, 1.24872, 25.24678], [1.178911, 5.25203, 25.992654], [3.51604, 3.761861, 26.69059], [1.178911, 2.259478, 27.392755], [3.51604, 0.776285, 28.102519], [5.85317, 4.751072, 0.355355], [8.190299, 3.267878, 1.065118], [5.85317, 1.765496, 1.767283], [8.190299, 0.275326, 2.46522], [5.85317, 4.278636, 3.211094], [8.190299, 2.766436, 3.823278], [5.85317, 1.317854, 4.679494], [8.190299, 5.240605, 5.17781], [5.85317, 3.836431, 6.331905], [8.190299, 2.250449, 6.450561], [1.178911, 0.53638, 20.669997], [8.190299, 4.431452, 20.55134], [1.178911, 3.027278, 19.397246], [8.190299, 1.468975, 18.89893], [1.178911, 0.020393, 18.042714], [8.190299, 3.989247, 17.430529], [1.178911, 2.511503, 16.684655], [8.190299, 1.021334, 15.986719], [1.178911, 5.000005, 15.284554], [8.190299, 3.516812, 14.57479], [1.178911, 2.010545, 13.883083], [8.190299, 0.527351, 13.17332], [1.178911, 4.506023, 12.471155], [8.190299, 3.015853, 11.773218], [1.178911, 1.538109, 11.027344], [8.190299, 5.506963, 10.41516], [1.178911, 4.058381, 9.558944], [8.190299, 2.500078, 9.060628], [1.178911, 1.095904, 7.906533], [8.190299, 4.990976, 7.787877]]}}, {"cell": "Σ11(332) tilt boundary with one In", "site": "in place of one Ta, with the grains slid, 12 neighbours at 2.74–3.19 Å and the next at 4.41", "energy_from_the_grain_eV": -0.279, "k_mesh": [4, 6, 1], "energy_eV": -791205.1240095212, "stress_GPa": [[-1.2804, -0.0, -0.0], [-0.0, -0.3065, -0.2543], [-0.0, -0.2543, 0.1513]], "total_site_moment_bohr_magnetons": 0.0, "start_made_by": "relaxation in the learned potential PET-OMat", "start_angstrom": {"symbols": ["Ta", "Ta", "Ta", "Ta", "Ta", "Ta", "Ta", "Ta", "Ta", "Ta", "Ta", "Ta", "Ta", "Ta", "Ta", "Ta", "Ta", "Ta", "Ta", "Ta", "Ta", "Ta", "Ta", "Ta", "Ta", "Ta", "Ta", "Ta", "Ta", "Ta", "Ta", "Ta", "Ta", "Ta", "Ta", "Ta", "Ta", "Ta", "Ta", "Ta", "Ta", "Ta", "Ta", "Ta", "Ta", "Ta", "Ta", "Ta", "Ta", "Ta", "Ta", "Ta", "Ta", "Ta", "Ta", "Ta", "Ta", "In", "Ta", "Ta", "Ta", "Ta", "Ta", "Ta", "Ta", "Ta", "Ta", "Ta", "Ta", "Ta", "Ta", "Ta", "Ta", "Ta", "Ta", "Ta", "Ta", "Ta", "Ta", "Ta"], "cell": [[9.348517, 0.0, 0.0], [0.0, 5.481054, 0.0], [0.0, 0.0, 28.438871]], "positions": [[5.855639, 2.956821, 21.865735], [8.193998, 1.394627, 22.321769], [5.85415, -0.061236, 23.17275], [8.193998, 3.924426, 23.823481], [5.854646, 2.427246, 24.55649], [8.193998, 0.946854, 25.26506], [5.850248, 4.919014, 25.953645], [8.193998, 3.442062, 26.667044], [5.846625, 1.940154, 27.369359], [8.193998, 0.448125, 28.024935], [1.177004, 4.436666, 0.362052], [3.51974, 2.928101, 1.020696], [1.174915, 1.456656, 1.807329], [3.51974, -0.069976, 2.392644], [1.186508, 3.960088, 3.284772], [3.51974, 2.438106, 3.713559], [1.207158, 1.098476, 4.949755], [3.51974, 5.016545, 5.039298], [1.187588, 3.902367, 6.656002], [3.51974, 2.354948, 6.316227], [5.856334, 0.480331, 20.539026], [3.51974, 4.372528, 20.839823], [5.856515, 3.313858, 19.258464], [3.51974, 1.744326, 19.151404], [5.856647, 0.374456, 17.933697], [3.51974, 4.281284, 17.504252], [5.855714, 2.851314, 16.610089], [3.51974, 1.32089, 16.033218], [5.854813, 5.333637, 15.251275], [3.51974, 3.831582, 14.585011], [5.85592, 2.337412, 13.877831], [3.51974, 0.854476, 13.169121], [5.851661, 4.824761, 12.480993], [3.51974, 3.352599, 11.745731], [5.849051, 1.853016, 11.077107], [3.51974, 5.850821, 10.349308], [5.867047, 4.358986, 9.622297], [3.51974, 2.865581, 8.962437], [5.86646, 1.403171, 8.119863], [3.51974, 5.33366, 7.644367], [1.18384, 2.956821, 21.865735], [3.51974, 1.396167, 22.323885], [1.18533, -0.061236, 23.17275], [3.51974, 3.925888, 23.830379], [1.184833, 2.427246, 24.55649], [3.51974, 0.948947, 25.274609], [1.189232, 4.919014, 25.953645], [3.51974, 3.443632, 26.688753], [1.192854, 1.940154, 27.369359], [3.51974, 0.444046, 28.08538], [5.862475, 4.436666, 0.362052], [8.193998, 2.909157, 0.999866], [5.864564, 1.456656, 1.807329], [8.193998, -0.106383, 2.274142], [5.852971, 3.960088, 3.284772], [8.193998, 2.327423, 3.666774], [5.832321, 1.098476, 4.949755], [8.193998, 4.922569, 5.019158], [5.851891, 3.902367, 6.656002], [8.193998, 2.281554, 6.329459], [1.183145, 0.480331, 20.539026], [8.193998, 4.371656, 20.83793], [1.182964, 3.313858, 19.258464], [8.193998, 1.743952, 19.15222], [1.182832, 0.374456, 17.933697], [8.193998, 4.280303, 17.505004], [1.183766, 2.851314, 16.610089], [8.193998, 1.320308, 16.034457], [1.184666, 5.333637, 15.251275], [8.193998, 3.831289, 14.59048], [1.18356, 2.337412, 13.877831], [8.193998, 0.853294, 13.175374], [1.187818, 4.824761, 12.480993], [8.193998, 3.353589, 11.760523], [1.190428, 1.853016, 11.077107], [8.193998, 5.858463, 10.398418], [1.172432, 4.358986, 9.622297], [8.193998, 2.853993, 8.96269], [1.17302, 1.403171, 8.119863], [8.193998, 5.312632, 7.730828]]}, "relaxed_by_dft_angstrom": {"symbols": ["Ta", "Ta", "Ta", "Ta", "Ta", "Ta", "Ta", "Ta", "Ta", "Ta", "Ta", "Ta", "Ta", "Ta", "Ta", "Ta", "Ta", "Ta", "Ta", "Ta", "Ta", "Ta", "Ta", "Ta", "Ta", "Ta", "Ta", "Ta", "Ta", "Ta", "Ta", "Ta", "Ta", "Ta", "Ta", "Ta", "Ta", "Ta", "Ta", "Ta", "Ta", "Ta", "Ta", "Ta", "Ta", "Ta", "Ta", "Ta", "Ta", "Ta", "Ta", "Ta", "Ta", "Ta", "Ta", "Ta", "Ta", "In", "Ta", "Ta", "Ta", "Ta", "Ta", "Ta", "Ta", "Ta", "Ta", "Ta", "Ta", "Ta", "Ta", "Ta", "Ta", "Ta", "Ta", "Ta", "Ta", "Ta", "Ta", "Ta"], "cell": [[9.348517, 0.0, 0.0], [0.0, 5.481054, 0.0], [0.0, 0.0, 28.438871]], "positions": [[5.855071, 2.973785, 21.843894], [8.193998, 1.418468, 22.365664], [5.853333, -0.035045, 23.197467], [8.193998, 3.934371, 23.8187], [5.854326, 2.449837, 24.557918], [8.193998, 0.961343, 25.253326], [5.851635, 4.934029, 25.963707], [8.193998, 3.442416, 26.655261], [5.849042, 1.940211, 27.361118], [8.193998, 0.454778, 28.021896], [1.183001, 4.435532, 0.356774], [3.51974, 2.930915, 1.030479], [1.176199, 1.460132, 1.796953], [3.51974, -0.06432, 2.389401], [1.183747, 3.962662, 3.301451], [3.51974, 2.455379, 3.715442], [1.183617, 1.098886, 4.96384], [3.51974, 5.061249, 5.020893], [1.180316, 3.903848, 6.635392], [3.51974, 2.380774, 6.322051], [5.857035, 0.497996, 20.56306], [3.51974, 4.395587, 20.758624], [5.856096, 3.295403, 19.240252], [3.51974, 1.711733, 19.161567], [5.856797, 0.334086, 17.95752], [3.51974, 4.255004, 17.503056], [5.855849, 2.818444, 16.620007], [3.51974, 1.306974, 16.025446], [5.854896, 5.318337, 15.265279], [3.51974, 3.832668, 14.576453], [5.856039, 2.335007, 13.875133], [3.51974, 0.856573, 13.161356], [5.855813, 4.83304, 12.467841], [3.51974, 3.35215, 11.752602], [5.852638, 1.849705, 11.065128], [3.51974, 5.842929, 10.356367], [5.859913, 4.355548, 9.621525], [3.51974, 2.842638, 8.98111], [5.865403, 1.389471, 8.174332], [3.51974, 5.331256, 7.641382], [1.184408, 2.973785, 21.843894], [3.51974, 1.424903, 22.364602], [1.186146, -0.035045, 23.197467], [3.51974, 3.940014, 23.831544], [1.185154, 2.449837, 24.557918], [3.51974, 0.962503, 25.268312], [1.187844, 4.934029, 25.963707], [3.51974, 3.450552, 26.680573], [1.190437, 1.940211, 27.361118], [3.51974, 0.452984, 28.085238], [5.856479, 4.435532, 0.356774], [8.193998, 2.9188, 1.003872], [5.863281, 1.460132, 1.796953], [8.193998, -0.105088, 2.281425], [5.855733, 3.962662, 3.301451], [8.193998, 2.315561, 3.658765], [5.855863, 1.098886, 4.96384], [8.193998, 4.901122, 4.986138], [5.859163, 3.903848, 6.635392], [8.193998, 2.272033, 6.334637], [1.182444, 0.497996, 20.56306], [8.193998, 4.393777, 20.759461], [1.183383, 3.295403, 19.240252], [8.193998, 1.711599, 19.164673], [1.182682, 0.334086, 17.95752], [8.193998, 4.253631, 17.505316], [1.18363, 2.818444, 16.620007], [8.193998, 1.301777, 16.025815], [1.184584, 5.318337, 15.265279], [8.193998, 3.828958, 14.587188], [1.183441, 2.335007, 13.875133], [8.193998, 0.859612, 13.171317], [1.183666, 4.83304, 12.467841], [8.193998, 3.348872, 11.763133], [1.186841, 1.849705, 11.065128], [8.193998, 5.849263, 10.396842], [1.179567, 4.355548, 9.621525], [8.193998, 2.844505, 8.975713], [1.174076, 1.389471, 8.174332], [8.193998, 5.30834, 7.693954]]}}, {"cell": "Σ11(332) tilt boundary with one In", "site": "in place of one Ta, with the grains slid, 14 neighbours at 2.92–3.50 Å and the next at 4.14", "energy_from_the_grain_eV": 0.034, "k_mesh": [4, 6, 1], "energy_eV": -791204.8107660755, "stress_GPa": [[-1.6611, -0.0, -0.0], [-0.0, -0.4499, -0.3245], [-0.0, -0.3245, 0.1435]], "total_site_moment_bohr_magnetons": 0.0, "start_made_by": "relaxation in the learned potential PET-OMat", "start_angstrom": {"symbols": ["Ta", "Ta", "Ta", "Ta", "Ta", "Ta", "Ta", "Ta", "Ta", "Ta", "Ta", "Ta", "Ta", "Ta", "Ta", "Ta", "Ta", "Ta", "Ta", "Ta", "Ta", "Ta", "Ta", "Ta", "Ta", "Ta", "Ta", "Ta", "Ta", "Ta", "Ta", "Ta", "Ta", "Ta", "Ta", "Ta", "Ta", "Ta", "Ta", "Ta", "Ta", "Ta", "Ta", "Ta", "Ta", "Ta", "Ta", "Ta", "Ta", "Ta", "Ta", "Ta", "Ta", "Ta", "Ta", "Ta", "Ta", "Ta", "Ta", "Ta", "Ta", "Ta", "Ta", "Ta", "Ta", "Ta", "Ta", "Ta", "Ta", "Ta", "Ta", "Ta", "Ta", "Ta", "In", "Ta", "Ta", "Ta", "Ta", "Ta"], "cell": [[9.348517, 0.0, 0.0], [0.0, 5.481054, 0.0], [0.0, 0.0, 28.438871]], "positions": [[5.856869, 3.09381, 22.209393], [8.193843, 1.509742, 21.756651], [5.856869, 0.567088, 23.47592], [8.194064, 4.477948, 23.439634], [5.856869, 3.242151, 24.815596], [8.194066, 1.664804, 25.079974], [5.856869, 5.731241, 26.119816], [8.194164, 4.170048, 26.638077], [5.856869, 2.721286, 27.471657], [8.193723, 1.202932, 28.084374], [1.18261, 5.202665, 0.38652], [3.519446, 3.706571, 1.075973], [1.18261, 2.19985, 1.775174], [3.519506, 0.723713, 2.500091], [1.18261, 4.69299, 3.176695], [3.523305, 3.221182, 3.897822], [1.18261, 1.707698, 4.612884], [3.520294, 5.708486, 5.302902], [1.18261, 4.234971, 6.094098], [3.505561, 2.693635, 6.615117], [5.856869, 0.080142, 20.861768], [3.519185, 4.028395, 20.350853], [5.856869, 2.55544, 19.547673], [3.520063, 1.072517, 18.846174], [5.856869, -0.432912, 18.145288], [3.525397, 3.577989, 17.418666], [5.856869, 2.069015, 16.745834], [3.519244, 0.600109, 16.008119], [5.856869, 4.57095, 15.338433], [3.514383, 3.082868, 14.61609], [5.856869, 1.602878, 13.874837], [3.538527, 0.070611, 13.268629], [5.856869, 4.134045, 12.461101], [3.598743, 2.563177, 11.905192], [5.856869, 1.074511, 10.841244], [3.480406, 5.013789, 10.591925], [5.856869, 3.729951, 9.360316], [3.501043, 2.212877, 9.208044], [5.856869, 1.301857, 7.529871], [3.584033, 5.139298, 7.973103], [1.18261, 3.094178, 22.207784], [3.519894, 1.509742, 21.756651], [1.18261, 0.566854, 23.473717], [3.519673, 4.477948, 23.439634], [1.18261, 3.241411, 24.814515], [3.519671, 1.664804, 25.079974], [1.18261, 5.730725, 26.118067], [3.519574, 4.170048, 26.638077], [1.18261, 2.720366, 27.471088], [3.520014, 1.202932, 28.084374], [5.856869, 5.203025, 0.38748], [8.194291, 3.706571, 1.075973], [5.856869, 2.201573, 1.775774], [8.194231, 0.723713, 2.500091], [5.856869, 4.699232, 3.179257], [8.190433, 3.221182, 3.897822], [5.856869, 1.71674, 4.607587], [8.193443, 5.708486, 5.302902], [5.856869, 4.241887, 6.109522], [8.208176, 2.693635, 6.615117], [1.18261, 0.080306, 20.859058], [8.194553, 4.028395, 20.350853], [1.18261, 2.555441, 19.545194], [8.193674, 1.072517, 18.846174], [1.18261, -0.436177, 18.142385], [8.18834, 3.577989, 17.418666], [1.18261, 2.069002, 16.750752], [8.194493, 0.600109, 16.008119], [1.18261, 4.56439, 15.312482], [8.199354, 3.082868, 14.61609], [1.18261, 1.588317, 13.938934], [8.17521, 0.070611, 13.268629], [1.18261, 4.080887, 12.454306], [8.114994, 2.563177, 11.905192], [1.18261, 1.275008, 10.92193], [8.233332, 5.013789, 10.591925], [1.18261, 3.865202, 9.091291], [8.212695, 2.212877, 9.208044], [1.18261, 1.218939, 7.546951], [8.129704, 5.139298, 7.973103]]}, "relaxed_by_dft_angstrom": {"symbols": ["Ta", "Ta", "Ta", "Ta", "Ta", "Ta", "Ta", "Ta", "Ta", "Ta", "Ta", "Ta", "Ta", "Ta", "Ta", "Ta", "Ta", "Ta", "Ta", "Ta", "Ta", "Ta", "Ta", "Ta", "Ta", "Ta", "Ta", "Ta", "Ta", "Ta", "Ta", "Ta", "Ta", "Ta", "Ta", "Ta", "Ta", "Ta", "Ta", "Ta", "Ta", "Ta", "Ta", "Ta", "Ta", "Ta", "Ta", "Ta", "Ta", "Ta", "Ta", "Ta", "Ta", "Ta", "Ta", "Ta", "Ta", "Ta", "Ta", "Ta", "Ta", "Ta", "Ta", "Ta", "Ta", "Ta", "Ta", "Ta", "Ta", "Ta", "Ta", "Ta", "Ta", "Ta", "In", "Ta", "Ta", "Ta", "Ta", "Ta"], "cell": [[9.348517, 0.0, 0.0], [0.0, 5.481054, 0.0], [0.0, 0.0, 28.438871]], "positions": [[5.856869, 3.061969, 22.234883], [8.193945, 1.504228, 21.768966], [5.856869, 0.548681, 23.513525], [8.194524, 4.448945, 23.425613], [5.856869, 3.253263, 24.840351], [8.194389, 1.666783, 25.007805], [5.856869, 5.730847, 26.115366], [8.195111, 4.173448, 26.632769], [5.856869, 2.716501, 27.469557], [8.195909, 1.205501, 28.092709], [1.18261, 5.19812, 0.388775], [3.518311, 3.70758, 1.090199], [1.18261, 2.202487, 1.792249], [3.516284, 0.715169, 2.496121], [1.18261, 4.685252, 3.192397], [3.521843, 3.204069, 3.895479], [1.18261, 1.690202, 4.619567], [3.525885, 5.680705, 5.282894], [1.18261, 4.214456, 6.042097], [3.512143, 2.678549, 6.631675], [5.856869, 0.067831, 20.891868], [3.52008, 4.034445, 20.295383], [5.856869, 2.563603, 19.537608], [3.519273, 1.075866, 18.845123], [5.856869, -0.420717, 18.141514], [3.525604, 3.578691, 17.434911], [5.856869, 2.072494, 16.746245], [3.52239, 0.600199, 16.020279], [5.856869, 4.564433, 15.34775], [3.51556, 3.094058, 14.621909], [5.856869, 1.60394, 13.879261], [3.538855, 0.098853, 13.247066], [5.856869, 4.163353, 12.464394], [3.605986, 2.601136, 11.898681], [5.856869, 1.130269, 10.838867], [3.503145, 5.020804, 10.58241], [5.856869, 3.76721, 9.324717], [3.498462, 2.217301, 9.230005], [5.856869, 1.291365, 7.544342], [3.576067, 5.134902, 7.977436], [1.18261, 3.069859, 22.231015], [3.519793, 1.504228, 21.768966], [1.18261, 0.554576, 23.504407], [3.519213, 4.448945, 23.425613], [1.18261, 3.250142, 24.837491], [3.519349, 1.666783, 25.007805], [1.18261, 5.727674, 26.109608], [3.518627, 4.173448, 26.632769], [1.18261, 2.715275, 27.467733], [3.517829, 1.205501, 28.092709], [5.856869, 5.201144, 0.388614], [8.195427, 3.70758, 1.090199], [5.856869, 2.202027, 1.789687], [8.197453, 0.715169, 2.496121], [5.856869, 4.694497, 3.181405], [8.191894, 3.204069, 3.895479], [5.856869, 1.700893, 4.605467], [8.187852, 5.680705, 5.282894], [5.856869, 4.221134, 6.035106], [8.201594, 2.678549, 6.631675], [1.18261, 0.065773, 20.886282], [8.193657, 4.034445, 20.295383], [1.18261, 2.56402, 19.531518], [8.194465, 1.075866, 18.845123], [1.18261, -0.423745, 18.136316], [8.188133, 3.578691, 17.434911], [1.18261, 2.078615, 16.756461], [8.191347, 0.600199, 16.020279], [1.18261, 4.579277, 15.319772], [8.198177, 3.094058, 14.621909], [1.18261, 1.617164, 13.963387], [8.174882, 0.098853, 13.247066], [1.18261, 4.085954, 12.451049], [8.107751, 2.601136, 11.898681], [1.18261, 1.273596, 10.936211], [8.210593, 5.020804, 10.58241], [1.18261, 3.883939, 9.096985], [8.215275, 2.217301, 9.230005], [1.18261, 1.188484, 7.598297], [8.13767, 5.134902, 7.977436]]}}, {"cell": "clean Σ5(310) tilt boundary", "k_mesh": [3, 3, 2], "energy_eV": -1073966.1591123475, "stress_GPa": [[4.445, -0.6152, -0.0], [-0.6152, 2.4712, -0.0], [-0.0, -0.0, -0.3537]], "total_site_moment_bohr_magnetons": 0.0, "start_made_by": "relaxation in the learned potential PET-OMat", "start_angstrom": {"symbols": ["Ta", "Ta", "Ta", "Ta", "Ta", "Ta", "Ta", "Ta", "Ta", "Ta", "Ta", "Ta", "Ta", "Ta", "Ta", "Ta", "Ta", "Ta", "Ta", "Ta", "Ta", "Ta", "Ta", "Ta", "Ta", "Ta", "Ta", "Ta", "Ta", "Ta", "Ta", "Ta", "Ta", "Ta", "Ta", "Ta", "Ta", "Ta", "Ta", "Ta", "Ta", "Ta", "Ta", "Ta", "Ta", "Ta", "Ta", "Ta", "Ta", "Ta", "Ta", "Ta", "Ta", "Ta", "Ta", "Ta", "Ta", "Ta", "Ta", "Ta", "Ta", "Ta", "Ta", "Ta", "Ta", "Ta", "Ta", "Ta", "Ta", "Ta", "Ta", "Ta", "Ta", "Ta", "Ta", "Ta", "Ta", "Ta", "Ta", "Ta", "Ta", "Ta", "Ta", "Ta", "Ta", "Ta", "Ta", "Ta", "Ta", "Ta", "Ta", "Ta", "Ta", "Ta", "Ta", "Ta", "Ta", "Ta", "Ta", "Ta", "Ta", "Ta", "Ta", "Ta", "Ta", "Ta", "Ta", "Ta"], "cell": [[9.9156, 0.0, 0.0], [0.0, 10.45196, 0.0], [0.0, 0.0, 19.384134]], "positions": [[1.905677, 3.169323, 15.113275], [3.270764, 1.072866, 16.340495], [3.306898, 4.195458, 17.277204], [1.675744, 2.128927, 18.342843], [9.922451, 0.007897, 19.390489], [3.295758, 3.112848, 1.054], [1.664604, 1.046316, 2.11964], [1.700738, 4.168909, 3.056348], [3.065825, 2.072451, 4.283569], [1.079377, 0.556333, 13.975636], [4.097064, 3.685856, 12.748415], [2.480598, 1.582468, 11.811707], [2.502044, 4.741917, 10.746067], [0.833151, 2.620887, 9.698422], [2.469458, 0.499858, 8.650776], [2.490904, 3.659306, 7.585136], [0.874438, 1.555919, 6.648428], [3.892125, 4.685441, 5.421208], [3.558277, 8.395303, 15.113275], [4.923364, 6.298846, 16.340495], [4.959498, 9.421438, 17.277204], [3.328344, 7.354907, 18.342843], [1.659451, 5.233877, 19.390489], [4.948358, 8.338828, 1.054], [3.317204, 6.272296, 2.11964], [3.353338, 9.394889, 3.056348], [4.718425, 7.298431, 4.283569], [2.731977, 5.782313, 13.975636], [5.749664, 8.911836, 12.748415], [4.133198, 6.808448, 11.811707], [4.154644, 9.967897, 10.746067], [2.485751, 7.846867, 9.698422], [4.122058, 5.725838, 8.650776], [4.143504, 8.885286, 7.585136], [2.527038, 6.781899, 6.648428], [5.544725, 9.911421, 5.421208], [5.210877, 3.169323, 15.113275], [6.575964, 1.072866, 16.340495], [6.612098, 4.195458, 17.277204], [4.980944, 2.128927, 18.342843], [3.312051, 0.007897, 19.390489], [6.600958, 3.112848, 1.054], [4.969804, 1.046316, 2.11964], [5.005938, 4.168909, 3.056348], [6.371025, 2.072451, 4.283569], [4.384577, 0.556333, 13.975636], [7.402264, 3.685856, 12.748415], [5.785798, 1.582468, 11.811707], [5.807244, 4.741917, 10.746067], [4.138351, 2.620887, 9.698422], [5.774658, 0.499858, 8.650776], [5.796104, 3.659306, 7.585136], [4.179638, 1.555919, 6.648428], [7.197325, 4.685441, 5.421208], [6.863477, 8.395303, 15.113275], [8.228564, 6.298846, 16.340495], [8.264698, 9.421438, 17.277204], [6.633544, 7.354907, 18.342843], [4.964651, 5.233877, 19.390489], [8.253558, 8.338828, 1.054], [6.622404, 6.272296, 2.11964], [6.658538, 9.394889, 3.056348], [8.023625, 7.298431, 4.283569], [6.037177, 5.782313, 13.975636], [9.054864, 8.911836, 12.748415], [7.438398, 6.808448, 11.811707], [7.459844, 9.967897, 10.746067], [5.790951, 7.846867, 9.698422], [7.427258, 5.725838, 8.650776], [7.448704, 8.885286, 7.585136], [5.832238, 6.781899, 6.648428], [8.849925, 9.911421, 5.421208], [8.516077, 3.169323, 15.113275], [9.881164, 1.072866, 16.340495], [9.917298, 4.195458, 17.277204], [8.286144, 2.128927, 18.342843], [6.617251, 0.007897, 19.390489], [9.906158, 3.112848, 1.054], [8.275004, 1.046316, 2.11964], [8.311138, 4.168909, 3.056348], [9.676225, 2.072451, 4.283569], [7.689777, 0.556333, 13.975636], [0.791864, 3.685856, 12.748415], [9.090998, 1.582468, 11.811707], [9.112444, 4.741917, 10.746067], [7.443551, 2.620887, 9.698422], [9.079858, 0.499858, 8.650776], [9.101304, 3.659306, 7.585136], [7.484838, 1.555919, 6.648428], [0.586925, 4.685441, 5.421208], [0.253077, 8.395303, 15.113275], [1.618164, 6.298846, 16.340495], [1.654298, 9.421438, 17.277204], [0.023144, 7.354907, 18.342843], [8.269851, 5.233877, 19.390489], [1.643158, 8.338828, 1.054], [9.927604, 6.272296, 2.11964], [0.048138, 9.394889, 3.056348], [1.413225, 7.298431, 4.283569], [9.342377, 5.782313, 13.975636], [2.444464, 8.911836, 12.748415], [0.827998, 6.808448, 11.811707], [0.849444, 9.967897, 10.746067], [9.096151, 7.846867, 9.698422], [0.816858, 5.725838, 8.650776], [0.838304, 8.885286, 7.585136], [9.137438, 6.781899, 6.648428], [2.239525, 9.911421, 5.421208]]}, "relaxed_by_dft_angstrom": {"symbols": ["Ta", "Ta", "Ta", "Ta", "Ta", "Ta", "Ta", "Ta", "Ta", "Ta", "Ta", "Ta", "Ta", "Ta", "Ta", "Ta", "Ta", "Ta", "Ta", "Ta", "Ta", "Ta", "Ta", "Ta", "Ta", "Ta", "Ta", "Ta", "Ta", "Ta", "Ta", "Ta", "Ta", "Ta", "Ta", "Ta", "Ta", "Ta", "Ta", "Ta", "Ta", "Ta", "Ta", "Ta", "Ta", "Ta", "Ta", "Ta", "Ta", "Ta", "Ta", "Ta", "Ta", "Ta", "Ta", "Ta", "Ta", "Ta", "Ta", "Ta", "Ta", "Ta", "Ta", "Ta", "Ta", "Ta", "Ta", "Ta", "Ta", "Ta", "Ta", "Ta", "Ta", "Ta", "Ta", "Ta", "Ta", "Ta", "Ta", "Ta", "Ta", "Ta", "Ta", "Ta", "Ta", "Ta", "Ta", "Ta", "Ta", "Ta", "Ta", "Ta", "Ta", "Ta", "Ta", "Ta", "Ta", "Ta", "Ta", "Ta", "Ta", "Ta", "Ta", "Ta", "Ta", "Ta", "Ta", "Ta"], "cell": [[9.9156, 0.0, 0.0], [0.0, 10.45196, 0.0], [0.0, 0.0, 19.384134]], "positions": [[1.894236, 3.07881, 15.076923], [3.283706, 1.064273, 16.367725], [3.313852, 4.16955, 17.258926], [1.668382, 2.124021, 18.364263], [9.922451, 0.007897, 19.390489], [3.30312, 3.117753, 1.03258], [1.65765, 1.072225, 2.137918], [1.687796, 4.177501, 3.029118], [3.077266, 2.162964, 4.31992], [1.067936, 0.46582, 14.011987], [4.110006, 3.677263, 12.721185], [2.487552, 1.55656, 11.829985], [2.494682, 4.737011, 10.724647], [0.833151, 2.620887, 9.698422], [2.47682, 0.504763, 8.672196], [2.48395, 3.685215, 7.566859], [0.861496, 1.564511, 6.675658], [3.903566, 4.775954, 5.384856], [3.546836, 8.30479, 15.076923], [4.936306, 6.290253, 16.367725], [4.966452, 9.39553, 17.258926], [3.320982, 7.350001, 18.364263], [1.659451, 5.233877, 19.390489], [4.95572, 8.343733, 1.03258], [3.31025, 6.298205, 2.137918], [3.340396, 9.403481, 3.029118], [4.729866, 7.388944, 4.31992], [2.720536, 5.6918, 14.011987], [5.762606, 8.903243, 12.721185], [4.140152, 6.78254, 11.829985], [4.147282, 9.962991, 10.724647], [2.485751, 7.846867, 9.698422], [4.12942, 5.730743, 8.672196], [4.13655, 8.911195, 7.566859], [2.514096, 6.790491, 6.675658], [5.556166, 10.001934, 5.384856], [5.199436, 3.07881, 15.076923], [6.588906, 1.064273, 16.367725], [6.619052, 4.16955, 17.258926], [4.973582, 2.124021, 18.364263], [3.312051, 0.007897, 19.390489], [6.60832, 3.117753, 1.03258], [4.96285, 1.072225, 2.137918], [4.992996, 4.177501, 3.029118], [6.382466, 2.162964, 4.31992], [4.373136, 0.46582, 14.011987], [7.415206, 3.677263, 12.721185], [5.792752, 1.55656, 11.829985], [5.799882, 4.737011, 10.724647], [4.138351, 2.620887, 9.698422], [5.78202, 0.504763, 8.672196], [5.78915, 3.685215, 7.566859], [4.166696, 1.564511, 6.675658], [7.208766, 4.775954, 5.384856], [6.852036, 8.30479, 15.076923], [8.241506, 6.290253, 16.367725], [8.271652, 9.39553, 17.258926], [6.626182, 7.350001, 18.364263], [4.964651, 5.233877, 19.390489], [8.26092, 8.343733, 1.03258], [6.61545, 6.298205, 2.137918], [6.645596, 9.403481, 3.029118], [8.035066, 7.388944, 4.31992], [6.025736, 5.6918, 14.011987], [9.067806, 8.903243, 12.721185], [7.445352, 6.78254, 11.829985], [7.452482, 9.962991, 10.724647], [5.790951, 7.846867, 9.698422], [7.43462, 5.730743, 8.672196], [7.44175, 8.911195, 7.566859], [5.819296, 6.790491, 6.675658], [8.861366, 10.001934, 5.384856], [8.504636, 3.07881, 15.076923], [9.894106, 1.064273, 16.367725], [9.924252, 4.16955, 17.258926], [8.278782, 2.124021, 18.364263], [6.617251, 0.007897, 19.390489], [9.91352, 3.117753, 1.03258], [8.26805, 1.072225, 2.137918], [8.298196, 4.177501, 3.029118], [9.687666, 2.162964, 4.31992], [7.678336, 0.46582, 14.011987], [0.804806, 3.677263, 12.721185], [9.097952, 1.55656, 11.829985], [9.105082, 4.737011, 10.724647], [7.443551, 2.620887, 9.698422], [9.08722, 0.504763, 8.672196], [9.09435, 3.685215, 7.566859], [7.471896, 1.564511, 6.675658], [0.598366, 4.775954, 5.384856], [0.241636, 8.30479, 15.076923], [1.631106, 6.290253, 16.367725], [1.661252, 9.39553, 17.258926], [0.015782, 7.350001, 18.364263], [8.269851, 5.233877, 19.390489], [1.65052, 8.343733, 1.03258], [9.92065, 6.298205, 2.137918], [0.035196, 9.403481, 3.029118], [1.424666, 7.388944, 4.31992], [9.330936, 5.6918, 14.011987], [2.457406, 8.903243, 12.721185], [0.834952, 6.78254, 11.829985], [0.842082, 9.962991, 10.724647], [9.096151, 7.846867, 9.698422], [0.82422, 5.730743, 8.672196], [0.83135, 8.911195, 7.566859], [9.124496, 6.790491, 6.675658], [2.250966, 10.001934, 5.384856]]}}, {"cell": "Σ5(310) tilt boundary with one In", "site": "in place of one Ta, 0.1 Å from site 2, 13 neighbours at 2.80–3.66 Å and the next at 4.49", "energy_from_the_grain_eV": -0.214, "k_mesh": [3, 3, 2], "energy_eV": -1069633.841372596, "stress_GPa": [[3.8169, -0.4182, 0.139], [-0.4182, 1.8858, 0.0422], [0.139, 0.0422, -0.736]], "total_site_moment_bohr_magnetons": 0.0, "start_made_by": "relaxation in the learned potential PET-OMat", "start_angstrom": {"symbols": ["Ta", "Ta", "Ta", "Ta", "Ta", "Ta", "Ta", "Ta", "Ta", "Ta", "Ta", "Ta", "Ta", "Ta", "Ta", "Ta", "In", "Ta", "Ta", "Ta", "Ta", "Ta", "Ta", "Ta", "Ta", "Ta", "Ta", "Ta", "Ta", "Ta", "Ta", "Ta", "Ta", "Ta", "Ta", "Ta", "Ta", "Ta", "Ta", "Ta", "Ta", "Ta", "Ta", "Ta", "Ta", "Ta", "Ta", "Ta", "Ta", "Ta", "Ta", "Ta", "Ta", "Ta", "Ta", "Ta", "Ta", "Ta", "Ta", "Ta", "Ta", "Ta", "Ta", "Ta", "Ta", "Ta", "Ta", "Ta", "Ta", "Ta", "Ta", "Ta", "Ta", "Ta", "Ta", "Ta", "Ta", "Ta", "Ta", "Ta", "Ta", "Ta", "Ta", "Ta", "Ta", "Ta", "Ta", "Ta", "Ta", "Ta", "Ta", "Ta", "Ta", "Ta", "Ta", "Ta", "Ta", "Ta", "Ta", "Ta", "Ta", "Ta", "Ta", "Ta", "Ta", "Ta", "Ta", "Ta"], "cell": [[9.9156, 0.0, 0.0], [0.0, 10.45196, 0.0], [0.0, 0.0, 19.384134]], "positions": [[1.90614, 3.073897, 15.083536], [3.28487, 1.06189, 16.377095], [3.311332, 4.17107, 17.265536], [1.664785, 2.124531, 18.361101], [9.919142, 0.005532, 19.3848], [3.303065, 3.116218, 1.044666], [1.635141, 1.088492, 2.138419], [1.69084, 4.152142, 3.052331], [3.23425, 2.119419, 4.248164], [1.076255, 0.466802, 14.02397], [4.1072, 3.676251, 12.72649], [2.479012, 1.556649, 11.829293], [2.488047, 4.727658, 10.724307], [0.83225, 2.616819, 9.722629], [2.52866, 0.459669, 8.768628], [2.4906, 3.738489, 7.583371], [0.85498, 1.530884, 6.679114], [3.853774, 4.813945, 5.380398], [3.553771, 8.30446, 15.086963], [4.935526, 6.288458, 16.373921], [4.967077, 9.393801, 17.263718], [3.318674, 7.347687, 18.367535], [1.656165, 5.232544, 19.388266], [4.962605, 8.339071, 1.030157], [3.311037, 6.282496, 2.144081], [3.333697, 9.431573, 2.997262], [4.626548, 7.471017, 4.359523], [2.729574, 5.687009, 14.025411], [5.76517, 8.901302, 12.737458], [4.13879, 6.774578, 11.840991], [4.158819, 9.95053, 10.761432], [2.487011, 7.853699, 9.715337], [4.150243, 5.748281, 8.682679], [4.1641, 8.900895, 7.579963], [2.501764, 6.811581, 6.708312], [5.510273, 10.08766, 5.370598], [5.193969, 3.086861, 15.082447], [6.585314, 1.06465, 16.365565], [6.615425, 4.170193, 17.260937], [4.971224, 2.125867, 18.363319], [3.30594, 0.007435, 19.38802], [6.596156, 3.123918, 1.0192], [4.993514, 1.067417, 2.126812], [4.996882, 4.171455, 3.049553], [6.463792, 2.159083, 4.288888], [4.359232, 0.475488, 14.019556], [7.413407, 3.678224, 12.73036], [5.793373, 1.558575, 11.849986], [5.796912, 4.737555, 10.734924], [4.136596, 2.626153, 9.705212], [5.787155, 0.514409, 8.683911], [5.776443, 3.695212, 7.563339], [4.137453, 1.577317, 6.717959], [7.315466, 4.7462, 5.434968], [6.857005, 8.30558, 15.086213], [8.240211, 6.28814, 16.375856], [8.270053, 9.39645, 17.260458], [6.622426, 7.34984, 18.370321], [4.95714, 5.235931, 19.398043], [8.257169, 8.336564, 1.036899], [6.59034, 6.313135, 2.153516], [6.651422, 9.37284, 3.05285], [8.109962, 7.36009, 4.311792], [6.025491, 5.697383, 14.020086], [9.06626, 8.894565, 12.742244], [7.448385, 6.776807, 11.836254], [7.43899, 9.952116, 10.755867], [5.794306, 7.840989, 9.705944], [7.414472, 5.75422, 8.678304], [7.437691, 8.936778, 7.555643], [5.837127, 6.786061, 6.639905], [8.800393, 10.022136, 5.323202], [8.499536, 3.085759, 15.08437], [9.891423, 1.064269, 16.36513], [9.925899, 4.167802, 17.260199], [8.276815, 2.125217, 18.35334], [6.615141, 0.00453, 19.38437], [9.917562, 3.118162, 1.02966], [8.263427, 1.059015, 2.110341], [8.260669, 4.208292, 2.991133], [9.671197, 2.239686, 4.201759], [7.686913, 0.472807, 14.021155], [0.8005, 3.680141, 12.743805], [9.100331, 1.554449, 11.833035], [9.108427, 4.728094, 10.728709], [7.433088, 2.625545, 9.717294], [9.040413, 0.486331, 8.751197], [9.075624, 3.741826, 7.6241], [7.487125, 1.588126, 6.689815], [0.514741, 4.82491, 5.366675], [0.242706, 8.305581, 15.087592], [1.631918, 6.288361, 16.371095], [1.660218, 9.394933, 17.262413], [0.013585, 7.348789, 18.364738], [8.265088, 5.235112, 19.384206], [1.638845, 8.33585, 1.023566], [9.9323, 6.293429, 2.128718], [0.040809, 9.403934, 3.027087], [1.461535, 7.377673, 4.31531], [9.324195, 5.698407, 14.019971], [2.454018, 8.890882, 12.746493], [0.836419, 6.775409, 11.845596], [0.843722, 9.953642, 10.74944], [9.09774, 7.864821, 9.702794], [0.825795, 5.735316, 8.698994], [0.832976, 8.94729, 7.580095], [9.13983, 6.825163, 6.712392], [2.380137, 9.888958, 5.413243]]}, "relaxed_by_dft_angstrom": {"symbols": ["Ta", "Ta", "Ta", "Ta", "Ta", "Ta", "Ta", "Ta", "Ta", "Ta", "Ta", "Ta", "Ta", "Ta", "Ta", "Ta", "In", "Ta", "Ta", "Ta", "Ta", "Ta", "Ta", "Ta", "Ta", "Ta", "Ta", "Ta", "Ta", "Ta", "Ta", "Ta", "Ta", "Ta", "Ta", "Ta", "Ta", "Ta", "Ta", "Ta", "Ta", "Ta", "Ta", "Ta", "Ta", "Ta", "Ta", "Ta", "Ta", "Ta", "Ta", "Ta", "Ta", "Ta", "Ta", "Ta", "Ta", "Ta", "Ta", "Ta", "Ta", "Ta", "Ta", "Ta", "Ta", "Ta", "Ta", "Ta", "Ta", "Ta", "Ta", "Ta", "Ta", "Ta", "Ta", "Ta", "Ta", "Ta", "Ta", "Ta", "Ta", "Ta", "Ta", "Ta", "Ta", "Ta", "Ta", "Ta", "Ta", "Ta", "Ta", "Ta", "Ta", "Ta", "Ta", "Ta", "Ta", "Ta", "Ta", "Ta", "Ta", "Ta", "Ta", "Ta", "Ta", "Ta", "Ta", "Ta"], "cell": [[9.9156, 0.0, 0.0], [0.0, 10.45196, 0.0], [0.0, 0.0, 19.384134]], "positions": [[2.006234, 3.032933, 15.079723], [3.302606, 1.044838, 16.411041], [3.302254, 4.203575, 17.283638], [1.667414, 2.13627, 18.37532], [9.925139, 0.028584, 19.400452], [3.311164, 3.124857, 1.0618], [1.646337, 1.113515, 2.151732], [1.740176, 4.170424, 3.087974], [3.322512, 2.097461, 4.225883], [1.094364, 0.466376, 14.010787], [4.120419, 3.647395, 12.704872], [2.444653, 1.577459, 11.803431], [2.47709, 4.72068, 10.727334], [0.822046, 2.609375, 9.71586], [2.508035, 0.439059, 8.754777], [2.455897, 3.720485, 7.541909], [0.842461, 1.486529, 6.667901], [3.842784, 4.80619, 5.379732], [3.476206, 8.325827, 15.100116], [4.933498, 6.303618, 16.348185], [4.99659, 9.385314, 17.240049], [3.323658, 7.362745, 18.347041], [1.671798, 5.235029, 19.385277], [4.975589, 8.350932, 1.034313], [3.324313, 6.288001, 2.12398], [3.332925, 9.470511, 2.992322], [4.598805, 7.47213, 4.327848], [2.811982, 5.642877, 14.039259], [5.732093, 8.913347, 12.793972], [4.144604, 6.774552, 11.83659], [4.171002, 9.94189, 10.779754], [2.482754, 7.825665, 9.720423], [4.143347, 5.728106, 8.660969], [4.171867, 8.863658, 7.610163], [2.496224, 6.827093, 6.695728], [5.492572, 10.062173, 5.40097], [5.110986, 3.143677, 15.123002], [6.565757, 1.077834, 16.331712], [6.59957, 4.185236, 17.271971], [4.991296, 2.136449, 18.361023], [3.320213, 0.014454, 19.385117], [6.606815, 3.128208, 1.020988], [5.027845, 1.064371, 2.105821], [5.027586, 4.187796, 3.05638], [6.510209, 2.119146, 4.261254], [4.243575, 0.533821, 13.989579], [7.413855, 3.673475, 12.702197], [5.798377, 1.543909, 11.85785], [5.790287, 4.723528, 10.713379], [4.11705, 2.615971, 9.694151], [5.772893, 0.500164, 8.694223], [5.754807, 3.676525, 7.549651], [4.101422, 1.561222, 6.728426], [7.35257, 4.694803, 5.450957], [6.962343, 8.257415, 15.086438], [8.263858, 6.264897, 16.415268], [8.255755, 9.432088, 17.283557], [6.622132, 7.362863, 18.371498], [4.968335, 5.252221, 19.398723], [8.265032, 8.347346, 1.052721], [6.586959, 6.335859, 2.151689], [6.663644, 9.382726, 3.0827], [8.194129, 7.333681, 4.280418], [6.062292, 5.68417, 14.012293], [9.094195, 8.865572, 12.719245], [7.412078, 6.797969, 11.812662], [7.4218, 9.947263, 10.772867], [5.788481, 7.829955, 9.71437], [7.38626, 5.73703, 8.664023], [7.413542, 8.925597, 7.570602], [5.846925, 6.78058, 6.606112], [8.731535, 10.034717, 5.307699], [8.435129, 3.104105, 15.089107], [9.889892, 1.080751, 16.350527], [9.956035, 4.157413, 17.239078], [8.282286, 2.140775, 18.345126], [6.630419, 0.011291, 19.384875], [9.942904, 3.128528, 1.049596], [8.287458, 1.058608, 2.123622], [8.26199, 4.261568, 2.97789], [9.597183, 2.299246, 4.249242], [7.772375, 0.41766, 14.037369], [0.763562, 3.696848, 12.799038], [9.105297, 1.554514, 11.836011], [9.113806, 4.725364, 10.732405], [7.433579, 2.607384, 9.712479], [9.028628, 0.454034, 8.747837], [9.082014, 3.716764, 7.629789], [7.462748, 1.587924, 6.705514], [0.452661, 4.885618, 5.359687], [0.149536, 8.370371, 15.136143], [1.611478, 6.304101, 16.337163], [1.642323, 9.413398, 17.275448], [0.033098, 7.363668, 18.362743], [8.281397, 5.241817, 19.380585], [1.647983, 8.356295, 1.024733], [9.974778, 6.291057, 2.103882], [0.074019, 9.418477, 3.033485], [1.484994, 7.364291, 4.278652], [9.205655, 5.762293, 13.992891], [2.453484, 8.887911, 12.722612], [0.850026, 6.747783, 11.857981], [0.840964, 9.9473, 10.739306], [9.096141, 7.848503, 9.704974], [0.827754, 5.710631, 8.690782], [0.820996, 8.921796, 7.579212], [9.0865, 6.820231, 6.739439], [2.444039, 9.840814, 5.454724]]}}, {"cell": "Σ5(310) tilt boundary with one In", "site": "in place of one Ta, 0.1 Å from site 3, 14 neighbours at 2.89–3.86 Å and the next at 4.53", "energy_from_the_grain_eV": -0.087, "k_mesh": [3, 3, 2], "energy_eV": -1069633.7143467008, "stress_GPa": [[3.8511, -0.5264, 0.2041], [-0.5264, 1.9735, -0.1198], [0.2041, -0.1198, -0.7196]], "total_site_moment_bohr_magnetons": 0.0, "start_made_by": "relaxation in the learned potential PET-OMat", "start_angstrom": {"symbols": ["Ta", "Ta", "Ta", "Ta", "Ta", "Ta", "Ta", "Ta", "Ta", "Ta", "Ta", "Ta", "Ta", "Ta", "Ta", "Ta", "Ta", "Ta", "Ta", "Ta", "Ta", "Ta", "Ta", "Ta", "Ta", "Ta", "Ta", "Ta", "Ta", "Ta", "Ta", "Ta", "Ta", "Ta", "Ta", "Ta", "Ta", "Ta", "Ta", "Ta", "Ta", "Ta", "Ta", "Ta", "Ta", "Ta", "Ta", "Ta", "Ta", "Ta", "Ta", "Ta", "Ta", "Ta", "Ta", "Ta", "Ta", "Ta", "Ta", "Ta", "Ta", "Ta", "Ta", "Ta", "Ta", "In", "Ta", "Ta", "Ta", "Ta", "Ta", "Ta", "Ta", "Ta", "Ta", "Ta", "Ta", "Ta", "Ta", "Ta", "Ta", "Ta", "Ta", "Ta", "Ta", "Ta", "Ta", "Ta", "Ta", "Ta", "Ta", "Ta", "Ta", "Ta", "Ta", "Ta", "Ta", "Ta", "Ta", "Ta", "Ta", "Ta", "Ta", "Ta", "Ta", "Ta", "Ta", "Ta"], "cell": [[9.9156, 0.0, 0.0], [0.0, 10.45196, 0.0], [0.0, 0.0, 19.384134]], "positions": [[1.833625, 3.122495, 15.099527], [3.268972, 1.101555, 16.368087], [3.310778, 4.175904, 17.262699], [1.6537, 2.145863, 18.363818], [9.910722, 0.0258, 19.397013], [3.290021, 3.134336, 1.035279], [1.651306, 1.089456, 2.142476], [1.684527, 4.192369, 3.029715], [3.07271, 2.175081, 4.327166], [1.122231, 0.449291, 14.038641], [4.108425, 3.679644, 12.756336], [2.508729, 1.536862, 11.844017], [2.518479, 4.734568, 10.73601], [0.868432, 2.582907, 9.692047], [2.490507, 0.494624, 8.672591], [2.498613, 3.671743, 7.560517], [0.867534, 1.562722, 6.673658], [3.951449, 4.750827, 5.4008], [3.507761, 8.352299, 15.109143], [4.898285, 6.322287, 16.390759], [4.932449, 9.425826, 17.291848], [3.305223, 7.368356, 18.385599], [1.644069, 5.250874, 19.401317], [4.943777, 8.357813, 1.045591], [3.294673, 6.319494, 2.149023], [3.33465, 9.410303, 3.035208], [4.736232, 7.392524, 4.33266], [2.675919, 5.742909, 13.995777], [5.753179, 8.90913, 12.727927], [4.185433, 6.749751, 11.841495], [4.162225, 9.941352, 10.73043], [2.501976, 7.825622, 9.710833], [4.138992, 5.717901, 8.668394], [4.136321, 8.901371, 7.554984], [2.529095, 6.766692, 6.652232], [5.571152, 10.002689, 5.387617], [5.275045, 3.027392, 15.062579], [6.592385, 1.064569, 16.412011], [6.603234, 4.203557, 17.257172], [4.957259, 2.146674, 18.380217], [3.296762, 0.028445, 19.405336], [6.600581, 3.135406, 1.035191], [4.952721, 1.088527, 2.146708], [4.983907, 4.194035, 3.021007], [6.362887, 2.187523, 4.333246], [4.409838, 0.431536, 14.050978], [7.429875, 3.690822, 12.698327], [5.799147, 1.55331, 11.84071], [5.7588, 4.654239, 10.686104], [4.136161, 2.588227, 9.70228], [5.797326, 0.482909, 8.678517], [5.812749, 3.677039, 7.582551], [4.185454, 1.562398, 6.675545], [7.206919, 4.774462, 5.379385], [6.732586, 8.366612, 15.153435], [8.224124, 6.32707, 16.356787], [8.269069, 9.408809, 17.267055], [6.612426, 7.370265, 18.373714], [4.952517, 5.247953, 19.400654], [8.249706, 8.35884, 1.038105], [6.606925, 6.314235, 2.143498], [6.639347, 9.416931, 3.029596], [8.030021, 7.4053, 4.325543], [6.068324, 5.599518, 14.138962], [9.099376, 8.973901, 12.754438], [7.51454, 6.727022, 11.810259], [7.467837, 9.948874, 10.727326], [5.767371, 7.85304, 9.653636], [7.452208, 5.725676, 8.675543], [7.454039, 8.904843, 7.563777], [5.835947, 6.78264, 6.689796], [8.873887, 10.002819, 5.38506], [8.459384, 3.096243, 15.080975], [9.882691, 1.087643, 16.362726], [9.902439, 4.199274, 17.262317], [8.275825, 2.148319, 18.376565], [6.6076, 0.028364, 19.409142], [9.904148, 3.134952, 1.036383], [8.256336, 1.092533, 2.145184], [8.292152, 4.191679, 3.028091], [9.684236, 2.180478, 4.325079], [7.629756, 0.484389, 14.025589], [0.810653, 3.659128, 12.707271], [9.10277, 1.532677, 11.834829], [9.176471, 4.658164, 10.663604], [7.453172, 2.60519, 9.693363], [9.095197, 0.484817, 8.676437], [9.10481, 3.680992, 7.574163], [7.484369, 1.558361, 6.670992], [0.606332, 4.774894, 5.387139], [0.258967, 8.285544, 15.082805], [1.635091, 6.295941, 16.388959], [1.640644, 9.426128, 17.268133], [-0.005599, 7.36833, 18.371428], [8.257701, 5.252208, 19.40033], [1.63784, 8.361115, 1.040756], [9.911002, 6.31397, 2.142795], [0.028531, 9.424628, 3.025087], [1.388669, 7.418315, 4.332932], [9.416954, 5.638288, 14.085179], [2.465968, 8.853792, 12.712566], [0.818295, 6.782941, 11.823355], [0.853484, 9.948736, 10.732566], [9.172842, 7.867304, 9.619546], [0.852314, 5.718897, 8.660078], [0.856489, 8.899747, 7.542963], [9.12343, 6.777591, 6.679071], [2.264602, 10.010912, 5.391021]]}, "relaxed_by_dft_angstrom": {"symbols": ["Ta", "Ta", "Ta", "Ta", "Ta", "Ta", "Ta", "Ta", "Ta", "Ta", "Ta", "Ta", "Ta", "Ta", "Ta", "Ta", "Ta", "Ta", "Ta", "Ta", "Ta", "Ta", "Ta", "Ta", "Ta", "Ta", "Ta", "Ta", "Ta", "Ta", "Ta", "Ta", "Ta", "Ta", "Ta", "Ta", "Ta", "Ta", "Ta", "Ta", "Ta", "Ta", "Ta", "Ta", "Ta", "Ta", "Ta", "Ta", "Ta", "Ta", "Ta", "Ta", "Ta", "Ta", "Ta", "Ta", "Ta", "Ta", "Ta", "Ta", "Ta", "Ta", "Ta", "Ta", "Ta", "In", "Ta", "Ta", "Ta", "Ta", "Ta", "Ta", "Ta", "Ta", "Ta", "Ta", "Ta", "Ta", "Ta", "Ta", "Ta", "Ta", "Ta", "Ta", "Ta", "Ta", "Ta", "Ta", "Ta", "Ta", "Ta", "Ta", "Ta", "Ta", "Ta", "Ta", "Ta", "Ta", "Ta", "Ta", "Ta", "Ta", "Ta", "Ta", "Ta", "Ta", "Ta", "Ta"], "cell": [[9.9156, 0.0, 0.0], [0.0, 10.45196, 0.0], [0.0, 0.0, 19.384134]], "positions": [[1.747371, 3.15611, 15.118453], [3.238365, 1.091758, 16.33197], [3.316269, 4.152491, 17.251372], [1.648985, 2.132041, 18.348816], [9.90474, 0.0056, 19.392435], [3.295213, 3.11654, 1.031253], [1.663477, 1.048677, 2.128334], [1.666584, 4.200749, 2.995003], [2.982725, 2.210942, 4.323475], [1.144769, 0.443675, 14.03537], [4.094559, 3.704576, 12.790122], [2.531423, 1.549491, 11.850151], [2.538391, 4.75075, 10.742397], [0.879991, 2.592509, 9.690412], [2.504848, 0.510202, 8.665741], [2.531923, 3.66514, 7.579541], [0.850359, 1.589216, 6.694797], [3.9179, 4.763828, 5.401622], [3.459442, 8.380006, 15.158488], [4.886598, 6.299147, 16.383866], [4.899813, 9.431984, 17.325574], [3.301369, 7.35594, 18.39134], [1.639397, 5.237353, 19.404502], [4.926978, 8.336127, 1.052966], [3.311108, 6.296087, 2.144346], [3.351998, 9.389321, 3.074836], [4.821553, 7.333703, 4.294438], [2.589932, 5.804913, 13.960067], [5.78277, 8.930497, 12.707955], [4.196058, 6.771404, 11.848828], [4.169014, 9.960207, 10.721746], [2.502266, 7.84683, 9.702657], [4.145598, 5.733125, 8.68013], [4.125117, 8.930615, 7.54567], [2.531577, 6.778562, 6.678999], [5.703989, 9.940731, 5.426281], [5.34112, 3.003735, 15.061675], [6.587844, 1.02685, 16.42047], [6.600912, 4.200091, 17.269843], [4.943608, 2.133094, 18.374261], [3.289461, 0.01805, 19.412785], [6.599363, 3.11645, 1.049944], [4.927919, 1.088771, 2.168834], [4.987025, 4.170842, 3.042843], [6.427138, 2.155416, 4.324366], [4.443262, 0.428179, 14.035703], [7.435751, 3.672826, 12.700124], [5.774723, 1.588291, 11.820314], [5.762445, 4.669359, 10.697458], [4.140011, 2.606806, 9.696865], [5.789095, 0.500566, 8.662091], [5.796607, 3.684039, 7.578214], [4.215419, 1.549883, 6.62293], [7.121891, 4.820661, 5.354468], [6.638827, 8.400532, 15.179284], [8.207682, 6.330953, 16.333026], [8.270639, 9.377649, 17.250876], [6.609249, 7.355286, 18.361726], [4.951533, 5.228361, 19.394], [8.251949, 8.342556, 1.034127], [6.621318, 6.273042, 2.127675], [6.618618, 9.420468, 2.995623], [7.944948, 7.435739, 4.325773], [6.073854, 5.60192, 14.121416], [9.081504, 8.99088, 12.795645], [7.520812, 6.733387, 11.816166], [7.488629, 9.978307, 10.737319], [5.782046, 7.866905, 9.654423], [7.460822, 5.733968, 8.657255], [7.488103, 8.889681, 7.5959], [5.828186, 6.815375, 6.703248], [8.859481, 10.006061, 5.403805], [8.429576, 3.132692, 15.100174], [9.85585, 1.077242, 16.344989], [9.870318, 4.197005, 17.286364], [8.27112, 2.127924, 18.373751], [6.597417, 0.017265, 19.409874], [9.888635, 3.113767, 1.039777], [8.269154, 1.069543, 2.138179], [8.314632, 4.169477, 3.059993], [9.769316, 2.119657, 4.286704], [7.560253, 0.529165, 13.987806], [0.827076, 3.671649, 12.679805], [9.110235, 1.542282, 11.835801], [9.180667, 4.679165, 10.649307], [7.455649, 2.630256, 9.686493], [9.102442, 0.497841, 8.692515], [9.096664, 3.709752, 7.558872], [7.48509, 1.575095, 6.699749], [0.714673, 4.722845, 5.409009], [0.354762, 8.253937, 15.075899], [1.63909, 6.256848, 16.411446], [1.629411, 9.428555, 17.289836], [-0.01523, 7.353964, 18.3724], [8.252354, 5.240974, 19.401541], [1.635322, 8.340842, 1.061315], [9.885557, 6.313402, 2.161727], [0.026124, 9.402792, 3.046109], [1.446468, 7.390048, 4.32563], [9.469155, 5.64069, 14.064038], [2.495568, 8.862989, 12.716655], [0.813981, 6.818411, 11.817464], [0.856185, 9.96723, 10.74694], [9.173663, 7.87415, 9.625287], [0.846533, 5.727533, 8.643191], [0.854784, 8.907259, 7.549098], [9.155984, 6.775807, 6.62808], [2.176297, 10.057263, 5.375454]]}}, {"cell": "Σ5(310) tilt boundary with one In", "site": "in place of one Ta, 0.2 Å from site 1, with like sites only 2.94 Å apart, 12 neighbours at 2.78–3.43 Å and the next at 3.75", "energy_from_the_grain_eV": -0.044, "k_mesh": [3, 3, 2], "energy_eV": -1069633.6736918886, "stress_GPa": [[3.5811, -0.3425, 0.1977], [-0.3425, 1.8155, -0.069], [0.1977, -0.069, -0.5685]], "total_site_moment_bohr_magnetons": 0.0, "start_made_by": "relaxation in the learned potential PET-OMat", "start_angstrom": {"symbols": ["Ta", "Ta", "Ta", "Ta", "Ta", "Ta", "Ta", "Ta", "Ta", "Ta", "Ta", "Ta", "Ta", "Ta", "Ta", "Ta", "Ta", "Ta", "Ta", "Ta", "Ta", "Ta", "Ta", "Ta", "Ta", "Ta", "Ta", "Ta", "Ta", "Ta", "Ta", "Ta", "Ta", "Ta", "Ta", "Ta", "Ta", "Ta", "Ta", "Ta", "Ta", "Ta", "Ta", "Ta", "Ta", "Ta", "Ta", "Ta", "Ta", "Ta", "Ta", "Ta", "Ta", "Ta", "Ta", "Ta", "Ta", "Ta", "Ta", "Ta", "Ta", "Ta", "Ta", "Ta", "Ta", "Ta", "Ta", "Ta", "Ta", "Ta", "Ta", "Ta", "Ta", "Ta", "Ta", "Ta", "Ta", "Ta", "Ta", "Ta", "Ta", "Ta", "Ta", "Ta", "Ta", "Ta", "Ta", "Ta", "Ta", "Ta", "Ta", "Ta", "Ta", "Ta", "Ta", "Ta", "Ta", "Ta", "Ta", "In", "Ta", "Ta", "Ta", "Ta", "Ta", "Ta", "Ta", "Ta"], "cell": [[9.9156, 0.0, 0.0], [0.0, 10.45196, 0.0], [0.0, 0.0, 19.384134]], "positions": [[2.035513, 2.961277, 15.023749], [3.286383, 1.065282, 16.406502], [3.284591, 4.201374, 17.252299], [1.641845, 2.14786, 18.376197], [9.89548, 0.030851, 19.414447], [3.281685, 3.137027, 1.039805], [1.632305, 1.097439, 2.150858], [1.673499, 4.191304, 3.03146], [3.070613, 2.181499, 4.335933], [1.109208, 0.377211, 14.036167], [4.169049, 3.632646, 12.685827], [2.518357, 1.524008, 11.839852], [2.518601, 4.709631, 10.723228], [0.856961, 2.607954, 9.726556], [2.498023, 0.501472, 8.675756], [2.505958, 3.671349, 7.566682], [0.885132, 1.553707, 6.668444], [3.921271, 4.780377, 5.394706], [3.475554, 8.300799, 15.119785], [4.923245, 6.310938, 16.392189], [4.915253, 9.426618, 17.302328], [3.268889, 7.353483, 18.366413], [1.630423, 5.245986, 19.382316], [4.927742, 8.357583, 1.04706], [3.285502, 6.313368, 2.143056], [3.31727, 9.42544, 3.020475], [4.68058, 7.433207, 4.338583], [2.888699, 5.59198, 14.026789], [5.791093, 8.877949, 12.718087], [4.166484, 6.768681, 11.791753], [4.177584, 9.96054, 10.723648], [2.528944, 7.846203, 9.668319], [4.159318, 5.714796, 8.650682], [4.169749, 8.897885, 7.557715], [2.528508, 6.781715, 6.670755], [5.564943, 10.014949, 5.393986], [5.184832, 3.121473, 15.08393], [6.56503, 1.089525, 16.376053], [6.613539, 4.203662, 17.274896], [4.961314, 2.158452, 18.387357], [3.282295, 0.028298, 19.409637], [6.587638, 3.13736, 1.043744], [4.946312, 1.09344, 2.153319], [4.97809, 4.195297, 3.032033], [6.372579, 2.186792, 4.33565], [4.375703, 0.437962, 14.039604], [7.401309, 3.658418, 12.717399], [5.830153, 1.51996, 11.836115], [5.833025, 4.722631, 10.701858], [4.167792, 2.605424, 9.693989], [5.814443, 0.501748, 8.67632], [5.818069, 3.675594, 7.564449], [4.186432, 1.564496, 6.680642], [7.273022, 4.751729, 5.411794], [6.680653, 8.397107, 15.195786], [8.176414, 6.335326, 16.414843], [8.232596, 9.422818, 17.295801], [6.581637, 7.378267, 18.404149], [4.934634, 5.251761, 19.410519], [8.236864, 8.362353, 1.056224], [6.588343, 6.322889, 2.154656], [6.631169, 9.41499, 3.04211], [8.039566, 7.397649, 4.328254], [5.971239, 5.745789, 14.010594], [9.081108, 8.864711, 12.714226], [7.417777, 6.780133, 11.752085], [7.488942, 9.947059, 10.731602], [5.811424, 7.849583, 9.670224], [7.464054, 5.721182, 8.672222], [7.465834, 8.904996, 7.558556], [5.848621, 6.774788, 6.650485], [8.882264, 10.002356, 5.397631], [8.455668, 3.03194, 15.105381], [9.877546, 1.082612, 16.360436], [9.917364, 4.179093, 17.246162], [8.262153, 2.150433, 18.370691], [6.596859, 0.038192, 19.420831], [9.896791, 3.137017, 1.034237], [8.250304, 1.091802, 2.152614], [8.283222, 4.201626, 3.020519], [9.652327, 2.201043, 4.342784], [7.710681, 0.435039, 14.041178], [0.869377, 3.639617, 12.743953], [9.13958, 1.544072, 11.864364], [9.141487, 4.713138, 10.740689], [7.484335, 2.611452, 9.721187], [9.117786, 0.50107, 8.678086], [9.127973, 3.664929, 7.576915], [7.495602, 1.561494, 6.677776], [0.619005, 4.772713, 5.402399], [0.111506, 8.411718, 15.186713], [1.616108, 6.292769, 16.321967], [1.615255, 9.410214, 17.272139], [-0.022569, 7.352207, 18.348345], [8.245079, 5.256979, 19.392946], [1.618813, 8.353198, 1.033968], [9.902546, 6.315364, 2.137472], [0.021998, 9.416049, 3.031907], [1.415043, 7.399958, 4.32704], [9.280364, 5.739758, 13.929423], [2.48792, 8.866905, 12.702314], [0.93793, 6.782256, 11.735504], [0.867872, 9.936538, 10.731536], [9.129776, 7.842134, 9.687864], [0.847937, 5.719031, 8.686648], [0.852866, 8.907736, 7.559306], [9.1458, 6.784525, 6.67525], [2.297662, 9.986148, 5.403873]]}, "relaxed_by_dft_angstrom": {"symbols": ["Ta", "Ta", "Ta", "Ta", "Ta", "Ta", "Ta", "Ta", "Ta", "Ta", "Ta", "Ta", "Ta", "Ta", "Ta", "Ta", "Ta", "Ta", "Ta", "Ta", "Ta", "Ta", "Ta", "Ta", "Ta", "Ta", "Ta", "Ta", "Ta", "Ta", "Ta", "Ta", "Ta", "Ta", "Ta", "Ta", "Ta", "Ta", "Ta", "Ta", "Ta", "Ta", "Ta", "Ta", "Ta", "Ta", "Ta", "Ta", "Ta", "Ta", "Ta", "Ta", "Ta", "Ta", "Ta", "Ta", "Ta", "Ta", "Ta", "Ta", "Ta", "Ta", "Ta", "Ta", "Ta", "Ta", "Ta", "Ta", "Ta", "Ta", "Ta", "Ta", "Ta", "Ta", "Ta", "Ta", "Ta", "Ta", "Ta", "Ta", "Ta", "Ta", "Ta", "Ta", "Ta", "Ta", "Ta", "Ta", "Ta", "Ta", "Ta", "Ta", "Ta", "Ta", "Ta", "Ta", "Ta", "Ta", "Ta", "In", "Ta", "Ta", "Ta", "Ta", "Ta", "Ta", "Ta", "Ta"], "cell": [[9.9156, 0.0, 0.0], [0.0, 10.45196, 0.0], [0.0, 0.0, 19.384134]], "positions": [[2.103187, 2.956313, 15.049396], [3.304806, 1.023461, 16.413263], [3.298777, 4.172591, 17.292276], [1.61763, 2.122595, 18.345588], [9.890864, 0.007661, 19.391902], [3.271065, 3.103297, 1.063041], [1.606897, 1.082562, 2.166629], [1.683019, 4.158239, 3.062119], [3.159651, 2.128594, 4.311854], [1.286556, 0.331874, 14.033538], [4.163625, 3.676587, 12.712823], [2.52465, 1.564702, 11.813263], [2.512647, 4.738616, 10.752458], [0.860559, 2.625493, 9.7355], [2.481759, 0.516152, 8.663371], [2.487855, 3.694993, 7.570162], [0.915279, 1.562297, 6.622031], [3.873362, 4.808652, 5.383381], [3.435116, 8.346621, 15.12643], [4.875349, 6.288194, 16.349712], [4.929361, 9.399837, 17.313891], [3.291064, 7.344087, 18.376116], [1.626286, 5.217991, 19.387123], [4.942416, 8.328749, 1.053214], [3.294964, 6.271421, 2.141208], [3.295636, 9.42625, 2.995483], [4.615657, 7.446002, 4.330415], [2.715942, 5.646786, 13.984944], [5.787278, 8.909539, 12.710442], [4.186694, 6.769968, 11.822466], [4.184805, 9.984821, 10.710577], [2.535491, 7.864869, 9.673217], [4.166165, 5.729942, 8.648069], [4.194382, 8.893673, 7.578999], [2.517157, 6.813639, 6.688524], [5.513745, 10.021791, 5.396974], [5.181375, 3.131074, 15.115661], [6.55221, 1.051268, 16.415], [6.570184, 4.211836, 17.31776], [4.951156, 2.13204, 18.406134], [3.273376, 0.008806, 19.41192], [6.583492, 3.109331, 1.045729], [4.966375, 1.055536, 2.138793], [4.987961, 4.161734, 3.05403], [6.431467, 2.125273, 4.299767], [4.369976, 0.493059, 14.004036], [7.414055, 3.655477, 12.681868], [5.800409, 1.565728, 11.789388], [5.823084, 4.756854, 10.704274], [4.158893, 2.644532, 9.679899], [5.822009, 0.515018, 8.688267], [5.816133, 3.703885, 7.559338], [4.182166, 1.590201, 6.70327], [7.348346, 4.714394, 5.431492], [6.667516, 8.3991, 15.175306], [8.164702, 6.318618, 16.403943], [8.275568, 9.385083, 17.250408], [6.58796, 7.353746, 18.38666], [4.936976, 5.235706, 19.42316], [8.241008, 8.335998, 1.060911], [6.577714, 6.306221, 2.171318], [6.651887, 9.392483, 3.063248], [8.109442, 7.357984, 4.315449], [6.035758, 5.723061, 13.993984], [9.046768, 8.918658, 12.802403], [7.411508, 6.827016, 11.757967], [7.514806, 9.97457, 10.762414], [5.814233, 7.867547, 9.678259], [7.456967, 5.73707, 8.662272], [7.463134, 8.923186, 7.564787], [5.873346, 6.789891, 6.61091], [8.838051, 10.036318, 5.383899], [8.246643, 3.142051, 15.193125], [9.852037, 1.090753, 16.2385], [9.897941, 4.163735, 17.240219], [8.283942, 2.127223, 18.330968], [6.612939, 0.003983, 19.4032], [9.900398, 3.109688, 1.031334], [8.267471, 1.052323, 2.123069], [8.261955, 4.198821, 2.99501], [9.56849, 2.217379, 4.336617], [7.528292, 0.561863, 13.989141], [0.849344, 3.625631, 12.775801], [9.157661, 1.544527, 11.899025], [9.160038, 4.730942, 10.749223], [7.492846, 2.633665, 9.718284], [9.130766, 0.520385, 8.674844], [9.152919, 3.658387, 7.591436], [7.483003, 1.588379, 6.694051], [0.559228, 4.790505, 5.401974], [0.353664, 8.318997, 15.122652], [1.649587, 6.251712, 16.404391], [1.593308, 9.422177, 17.281572], [-0.022967, 7.33491, 18.357379], [8.239719, 5.239048, 19.394757], [1.610085, 8.332623, 1.038415], [9.923736, 6.279522, 2.129777], [0.030637, 9.386292, 3.046935], [1.471972, 7.350017, 4.300077], [9.263165, 5.766975, 13.905965], [2.521858, 8.851439, 12.662418], [0.89012, 6.82783, 11.746651], [0.854781, 9.963051, 10.740379], [9.117551, 7.869445, 9.696993], [0.849252, 5.736245, 8.707814], [0.843383, 8.93325, 7.561231], [9.141483, 6.804247, 6.703535], [2.391978, 9.935995, 5.4345]]}}, {"cell": "clean Σ5(210) tilt boundary", "k_mesh": [3, 5, 2], "energy_eV": -835308.8032134116, "stress_GPa": [[0.7953, 0.0157, -0.1755], [0.0157, 1.0416, 0.3076], [-0.1755, 0.3076, 0.9779]], "total_site_moment_bohr_magnetons": 0.0, "start_made_by": "relaxation in the learned potential PET-OMat", "start_angstrom": {"symbols": ["Ta", "Ta", "Ta", "Ta", "Ta", "Ta", "Ta", "Ta", "Ta", "Ta", "Ta", "Ta", "Ta", "Ta", "Ta", "Ta", "Ta", "Ta", "Ta", "Ta", "Ta", "Ta", "Ta", "Ta", "Ta", "Ta", "Ta", "Ta", "Ta", "Ta", "Ta", "Ta", "Ta", "Ta", "Ta", "Ta", "Ta", "Ta", "Ta", "Ta", "Ta", "Ta", "Ta", "Ta", "Ta", "Ta", "Ta", "Ta", "Ta", "Ta", "Ta", "Ta", "Ta", "Ta", "Ta", "Ta", "Ta", "Ta", "Ta", "Ta", "Ta", "Ta", "Ta", "Ta", "Ta", "Ta", "Ta", "Ta", "Ta", "Ta", "Ta", "Ta", "Ta", "Ta", "Ta", "Ta", "Ta", "Ta", "Ta", "Ta", "Ta", "Ta", "Ta", "Ta"], "cell": [[9.9156, 0.0, 0.0], [0.0, 7.390652, -0.0], [-0.110173, -1.354953, 21.16825]], "positions": [[2.331821, 5.720113, 16.46456], [0.707757, 3.437848, 17.27122], [2.367544, 1.198331, 17.72173], [0.707716, -0.966713, 18.577754], [2.358245, 4.180233, 19.387665], [0.709623, 1.94522, 20.054784], [2.362654, -0.242961, 20.779695], [0.817582, 6.259807, 0.418793], [2.470614, 4.071626, 1.143704], [0.821991, 1.836613, 1.810823], [2.47252, 6.983559, 2.620734], [0.812692, 4.818515, 3.476759], [2.47248, 2.578999, 3.927269], [0.848415, 0.296733, 4.733928], [2.388651, 2.924441, 15.149951], [0.732901, 0.554519, 15.19056], [2.448808, 5.698879, 13.828199], [0.764346, 3.420771, 13.027837], [2.407358, 1.151519, 12.613244], [0.765947, 6.351472, 11.695096], [2.420421, 4.150055, 10.894097], [0.759815, 1.866792, 10.304392], [2.41429, -0.334626, 9.503392], [0.772878, 4.865328, 8.585244], [2.41589, 2.596075, 8.170651], [0.731429, 0.317967, 7.370289], [2.447335, 5.462327, 6.007928], [0.791585, 3.092405, 6.048538], [5.637021, 5.720113, 16.46456], [4.012957, 3.437848, 17.27122], [5.672744, 1.198331, 17.72173], [4.012916, -0.966713, 18.577754], [5.663445, 4.180233, 19.387665], [4.014823, 1.94522, 20.054784], [5.667854, -0.242961, 20.779695], [4.122782, 6.259807, 0.418793], [5.775814, 4.071626, 1.143704], [4.127191, 1.836613, 1.810823], [5.77772, 6.983559, 2.620734], [4.117892, 4.818515, 3.476759], [5.77768, 2.578999, 3.927269], [4.153615, 0.296733, 4.733928], [5.693851, 2.924441, 15.149951], [4.038101, 0.554519, 15.19056], [5.754008, 5.698879, 13.828199], [4.069546, 3.420771, 13.027837], [5.712558, 1.151519, 12.613244], [4.071147, 6.351472, 11.695096], [5.725621, 4.150055, 10.894097], [4.065015, 1.866792, 10.304392], [5.71949, -0.334626, 9.503392], [4.078078, 4.865328, 8.585244], [5.72109, 2.596075, 8.170651], [4.036629, 0.317967, 7.370289], [5.752535, 5.462327, 6.007928], [4.096785, 3.092405, 6.048538], [8.942221, 5.720113, 16.46456], [7.318157, 3.437848, 17.27122], [8.977944, 1.198331, 17.72173], [7.318116, -0.966713, 18.577754], [8.968645, 4.180233, 19.387665], [7.320023, 1.94522, 20.054784], [8.973054, -0.242961, 20.779695], [7.427982, 6.259807, 0.418793], [9.081014, 4.071626, 1.143704], [7.432391, 1.836613, 1.810823], [9.08292, 6.983559, 2.620734], [7.423092, 4.818515, 3.476759], [9.08288, 2.578999, 3.927269], [7.458815, 0.296733, 4.733928], [8.999051, 2.924441, 15.149951], [7.343301, 0.554519, 15.19056], [9.059208, 5.698879, 13.828199], [7.374746, 3.420771, 13.027837], [9.017758, 1.151519, 12.613244], [7.376347, 6.351472, 11.695096], [9.030821, 4.150055, 10.894097], [7.370215, 1.866792, 10.304392], [9.02469, -0.334626, 9.503392], [7.383278, 4.865328, 8.585244], [9.02629, 2.596075, 8.170651], [7.341829, 0.317967, 7.370289], [9.057735, 5.462327, 6.007928], [7.401985, 3.092405, 6.048538]]}, "relaxed_by_dft_angstrom": {"symbols": ["Ta", "Ta", "Ta", "Ta", "Ta", "Ta", "Ta", "Ta", "Ta", "Ta", "Ta", "Ta", "Ta", "Ta", "Ta", "Ta", "Ta", "Ta", "Ta", "Ta", "Ta", "Ta", "Ta", "Ta", "Ta", "Ta", "Ta", "Ta", "Ta", "Ta", "Ta", "Ta", "Ta", "Ta", "Ta", "Ta", "Ta", "Ta", "Ta", "Ta", "Ta", "Ta", "Ta", "Ta", "Ta", "Ta", "Ta", "Ta", "Ta", "Ta", "Ta", "Ta", "Ta", "Ta", "Ta", "Ta", "Ta", "Ta", "Ta", "Ta", "Ta", "Ta", "Ta", "Ta", "Ta", "Ta", "Ta", "Ta", "Ta", "Ta", "Ta", "Ta", "Ta", "Ta", "Ta", "Ta", "Ta", "Ta", "Ta", "Ta", "Ta", "Ta", "Ta", "Ta"], "cell": [[9.9156, 0.0, 0.0], [0.0, 7.390652, 0.0], [-0.110173, -1.354953, 21.16825]], "positions": [[2.364726, 5.75536, 16.463257], [0.719216, 3.47511, 17.212908], [2.372584, 1.212873, 17.732911], [0.716067, -0.950375, 18.573926], [2.365039, 4.183487, 19.363281], [0.711628, 1.952813, 20.061091], [2.363083, -0.239271, 20.784407], [0.817154, 6.256117, 0.414081], [2.468608, 4.064034, 1.137398], [0.815198, 1.833359, 1.835207], [2.464169, 6.967221, 2.624562], [0.807653, 4.803973, 3.465577], [2.461021, 2.541736, 3.985581], [0.815511, 0.261486, 4.735232], [2.391079, 2.833322, 15.153283], [0.73687, 0.506057, 15.173899], [2.424393, 5.732761, 13.83112], [0.758031, 3.450797, 13.090516], [2.407962, 1.176406, 12.5863], [0.762352, 6.370511, 11.702015], [2.417459, 4.134384, 10.928939], [0.762777, 1.882463, 10.269549], [2.417885, -0.353665, 9.496474], [0.772275, 4.84044, 8.612188], [2.422205, 2.56605, 8.107973], [0.755844, 0.284086, 7.367368], [2.443366, 5.51079, 6.024589], [0.789157, 3.183525, 6.045205], [5.669926, 5.75536, 16.463257], [4.024416, 3.47511, 17.212908], [5.677784, 1.212873, 17.732911], [4.021267, -0.950375, 18.573926], [5.670239, 4.183487, 19.363281], [4.016828, 1.952813, 20.061091], [5.668283, -0.239271, 20.784407], [4.122354, 6.256117, 0.414081], [5.773808, 4.064034, 1.137398], [4.120398, 1.833359, 1.835207], [5.769369, 6.967221, 2.624562], [4.112853, 4.803973, 3.465577], [5.766221, 2.541736, 3.985581], [4.120711, 0.261486, 4.735232], [5.696279, 2.833322, 15.153283], [4.04207, 0.506057, 15.173899], [5.729593, 5.732761, 13.83112], [4.063231, 3.450797, 13.090516], [5.713162, 1.176406, 12.5863], [4.067552, 6.370511, 11.702015], [5.722659, 4.134384, 10.928939], [4.067977, 1.882463, 10.269549], [5.723085, -0.353665, 9.496474], [4.077475, 4.84044, 8.612188], [5.727405, 2.56605, 8.107973], [4.061044, 0.284086, 7.367368], [5.748566, 5.51079, 6.024589], [4.094357, 3.183525, 6.045205], [8.975126, 5.75536, 16.463257], [7.329616, 3.47511, 17.212908], [8.982984, 1.212873, 17.732911], [7.326467, -0.950375, 18.573926], [8.975439, 4.183487, 19.363281], [7.322028, 1.952813, 20.061091], [8.973483, -0.239271, 20.784407], [7.427554, 6.256117, 0.414081], [9.079008, 4.064034, 1.137398], [7.425598, 1.833359, 1.835207], [9.074569, 6.967221, 2.624562], [7.418053, 4.803973, 3.465577], [9.071421, 2.541736, 3.985581], [7.425911, 0.261486, 4.735232], [9.001479, 2.833322, 15.153283], [7.34727, 0.506057, 15.173899], [9.034793, 5.732761, 13.83112], [7.368431, 3.450797, 13.090516], [9.018362, 1.176406, 12.5863], [7.372752, 6.370511, 11.702015], [9.027859, 4.134384, 10.928939], [7.373177, 1.882463, 10.269549], [9.028285, -0.353665, 9.496474], [7.382675, 4.84044, 8.612188], [9.032605, 2.56605, 8.107973], [7.366244, 0.284086, 7.367368], [9.053766, 5.51079, 6.024589], [7.399557, 3.183525, 6.045205]]}}, {"cell": "Σ5(210) tilt boundary with one In", "site": "in place of one Ta, 0.0 Å from site 2, 12 neighbours at 2.80–3.23 Å and the next at 4.45", "energy_from_the_grain_eV": -0.258, "k_mesh": [3, 5, 2], "energy_eV": -830976.5285149119, "stress_GPa": [[0.4862, 0.0024, -0.2202], [0.0024, 0.6566, 0.2896], [-0.2202, 0.2896, 0.4987]], "total_site_moment_bohr_magnetons": 0.0, "start_made_by": "relaxation in the learned potential PET-OMat", "start_angstrom": {"symbols": ["Ta", "Ta", "Ta", "Ta", "Ta", "Ta", "Ta", "Ta", "Ta", "Ta", "Ta", "Ta", "Ta", "Ta", "Ta", "Ta", "Ta", "Ta", "Ta", "Ta", "Ta", "Ta", "Ta", "Ta", "Ta", "Ta", "Ta", "In", "Ta", "Ta", "Ta", "Ta", "Ta", "Ta", "Ta", "Ta", "Ta", "Ta", "Ta", "Ta", "Ta", "Ta", "Ta", "Ta", "Ta", "Ta", "Ta", "Ta", "Ta", "Ta", "Ta", "Ta", "Ta", "Ta", "Ta", "Ta", "Ta", "Ta", "Ta", "Ta", "Ta", "Ta", "Ta", "Ta", "Ta", "Ta", "Ta", "Ta", "Ta", "Ta", "Ta", "Ta", "Ta", "Ta", "Ta", "Ta", "Ta", "Ta", "Ta", "Ta", "Ta", "Ta", "Ta", "Ta"], "cell": [[9.9156, 0.0, 0.0], [0.0, 7.390652, 0.0], [-0.110173, -1.354953, 21.16825]], "positions": [[2.346811, 5.747522, 16.463457], [0.712716, 3.468394, 17.217119], [2.366766, 1.206328, 17.738589], [0.706445, -0.958527, 18.577492], [2.354101, 4.177735, 19.366448], [0.701658, 1.949178, 20.062186], [2.351529, -0.24601, 20.776273], [0.804823, 6.253809, 0.413744], [2.45376, 4.057804, 1.152112], [0.798993, 1.82454, 1.826554], [2.446897, 6.968617, 2.633054], [0.797477, 4.830229, 3.440991], [2.468292, 2.537504, 3.92563], [0.783172, 0.270772, 4.725385], [2.398621, 2.826212, 15.161973], [0.741074, 0.49862, 15.184697], [2.454702, 5.725208, 13.835833], [0.776309, 3.436964, 13.101462], [2.423441, 1.155462, 12.608783], [0.781404, 6.352519, 11.700693], [2.434134, 4.107559, 10.931402], [0.785344, 1.850846, 10.289908], [2.436358, -0.377255, 9.477302], [0.786859, 4.846637, 8.657511], [2.466604, 2.55194, 8.177108], [0.803311, 0.295028, 7.371092], [2.496321, 5.688459, 6.071787], [0.793236, 3.316066, 6.048331], [5.653515, 5.745899, 16.464581], [4.018282, 3.468379, 17.217864], [5.672332, 1.206794, 17.738716], [4.010897, -0.955982, 18.57264], [5.659787, 4.178538, 19.366214], [4.003612, 1.950724, 20.062841], [5.65631, -0.244353, 20.784298], [4.106479, 6.247563, 0.416614], [5.761885, 4.062245, 1.129452], [4.124613, 1.8248, 1.818869], [5.753563, 6.959103, 2.616028], [4.103145, 4.803907, 3.467961], [5.750897, 2.562363, 4.019361], [4.10208, 0.304368, 4.730094], [5.702397, 2.822096, 15.161415], [4.045047, 0.495069, 15.195059], [5.760628, 5.722549, 13.836195], [4.080214, 3.440833, 13.100081], [5.728078, 1.15525, 12.599049], [4.084169, 6.344578, 11.697418], [5.741903, 4.107384, 10.949009], [4.111263, 1.847275, 10.299191], [5.745599, -0.381333, 9.49627], [4.093954, 4.822183, 8.632332], [5.751807, 2.578082, 8.084695], [4.125533, 0.329338, 7.372272], [5.750712, 5.502062, 6.057795], [4.042788, 3.231148, 6.051832], [8.959181, 5.746356, 16.463118], [7.322931, 3.467937, 17.21772], [8.978336, 1.205789, 17.738228], [7.317722, -0.956351, 18.572597], [8.96515, 4.177432, 19.366456], [7.314674, 1.950589, 20.063118], [8.96165, -0.246331, 20.77594], [7.419525, 6.247494, 0.416881], [9.069935, 4.058071, 1.1523], [7.389779, 1.824564, 1.819019], [9.06141, 6.968521, 2.633719], [7.409191, 4.803484, 3.467396], [9.033755, 2.535542, 3.924661], [7.368803, 0.307509, 4.729331], [9.005844, 2.824986, 15.161813], [7.351923, 0.494103, 15.193907], [9.066563, 5.723978, 13.835615], [7.388662, 3.440429, 13.099544], [9.03258, 1.155183, 12.608281], [7.3943, 6.344664, 11.697486], [9.05081, 4.107945, 10.930561], [7.3744, 1.847987, 10.298706], [9.053757, -0.376736, 9.47697], [7.395883, 4.82243, 8.631975], [9.035414, 2.552304, 8.176631], [7.399954, 0.32717, 7.370744], [9.004103, 5.690772, 6.069396], [7.460532, 3.23438, 6.051229]]}, "relaxed_by_dft_angstrom": {"symbols": ["Ta", "Ta", "Ta", "Ta", "Ta", "Ta", "Ta", "Ta", "Ta", "Ta", "Ta", "Ta", "Ta", "Ta", "Ta", "Ta", "Ta", "Ta", "Ta", "Ta", "Ta", "Ta", "Ta", "Ta", "Ta", "Ta", "Ta", "In", "Ta", "Ta", "Ta", "Ta", "Ta", "Ta", "Ta", "Ta", "Ta", "Ta", "Ta", "Ta", "Ta", "Ta", "Ta", "Ta", "Ta", "Ta", "Ta", "Ta", "Ta", "Ta", "Ta", "Ta", "Ta", "Ta", "Ta", "Ta", "Ta", "Ta", "Ta", "Ta", "Ta", "Ta", "Ta", "Ta", "Ta", "Ta", "Ta", "Ta", "Ta", "Ta", "Ta", "Ta", "Ta", "Ta", "Ta", "Ta", "Ta", "Ta", "Ta", "Ta", "Ta", "Ta", "Ta", "Ta"], "cell": [[9.9156, 0.0, 0.0], [0.0, 7.390652, 0.0], [-0.110173, -1.354953, 21.16825]], "positions": [[2.375714, 5.746298, 16.469443], [0.722857, 3.469165, 17.217849], [2.373883, 1.201483, 17.734355], [0.717503, -0.962705, 18.5798], [2.363074, 4.173535, 19.370294], [0.711535, 1.949276, 20.06224], [2.362384, -0.246858, 20.775317], [0.816967, 6.264087, 0.408716], [2.465065, 4.057763, 1.147203], [0.813554, 1.817349, 1.821824], [2.469816, 6.976917, 2.623748], [0.805813, 4.826559, 3.437941], [2.496507, 2.553499, 3.894301], [0.813326, 0.264474, 4.722344], [2.393456, 2.828889, 15.165855], [0.741083, 0.498966, 15.162416], [2.410217, 5.711239, 13.84175], [0.76017, 3.427628, 13.100823], [2.415677, 1.161088, 12.601703], [0.765444, 6.3667, 11.71975], [2.420265, 4.123032, 10.938105], [0.770069, 1.861197, 10.286773], [2.43243, -0.356483, 9.50978], [0.777626, 4.856715, 8.6582], [2.461827, 2.571659, 8.210005], [0.769014, 0.278222, 7.394289], [2.466852, 5.62677, 6.037077], [0.791715, 3.210262, 6.0493], [5.674392, 5.735916, 16.476202], [4.029156, 3.461551, 17.219899], [5.680098, 1.199649, 17.730982], [4.020579, -0.962006, 18.576096], [5.671174, 4.17777, 19.362487], [4.012479, 1.951418, 20.063105], [5.667788, -0.245833, 20.784863], [4.118202, 6.249268, 0.419485], [5.77244, 4.06536, 1.129298], [4.150655, 1.819414, 1.813531], [5.767935, 6.959536, 2.620636], [4.124691, 4.799784, 3.446279], [5.762444, 2.560387, 4.038426], [4.117704, 0.312583, 4.743025], [5.699316, 2.817604, 15.164979], [4.045078, 0.494207, 15.155423], [5.724897, 5.722768, 13.849888], [4.065237, 3.438043, 13.10407], [5.719257, 1.166392, 12.590836], [4.070043, 6.357349, 11.714404], [5.727009, 4.131832, 10.954811], [4.107915, 1.865307, 10.301198], [5.730348, -0.366502, 9.50835], [4.095959, 4.827861, 8.647197], [5.736322, 2.577699, 8.072034], [4.075564, 0.334323, 7.371584], [5.749368, 5.505024, 6.034624], [4.02113, 3.240081, 6.056099], [8.972545, 5.746004, 16.468601], [7.3318, 3.461585, 17.21952], [8.985992, 1.201463, 17.734114], [7.330472, -0.961989, 18.576049], [8.979315, 4.17325, 19.370418], [7.326548, 1.951218, 20.062518], [8.973949, -0.247348, 20.774483], [7.43029, 6.24903, 0.418835], [9.079985, 4.058015, 1.147669], [7.3914, 1.819085, 1.811635], [9.066338, 6.977899, 2.622755], [7.404675, 4.799744, 3.446647], [9.032397, 2.552607, 3.889692], [7.418376, 0.316658, 4.741708], [9.005912, 2.829679, 15.165637], [7.353936, 0.495881, 15.15653], [9.039008, 5.711501, 13.841241], [7.371325, 3.437683, 13.10338], [9.021866, 1.161293, 12.600653], [7.376947, 6.357416, 11.713586], [9.033703, 4.12308, 10.938494], [7.348789, 1.865718, 10.299142], [9.027996, -0.357237, 9.508584], [7.372934, 4.827647, 8.647536], [9.007596, 2.572293, 8.205019], [7.384747, 0.330218, 7.370236], [9.032225, 5.627113, 6.041613], [7.477323, 3.240206, 6.051099]]}}, {"cell": "Σ5(210) tilt boundary with one In", "site": "in place of one Ta, 0.1 Å from site 3, with like sites only 2.63 Å apart, 12 neighbours at 2.75–3.31 Å and the next at 4.29", "energy_from_the_grain_eV": -0.198, "k_mesh": [3, 5, 2], "energy_eV": -830976.4642277766, "stress_GPa": [[0.4131, 0.0049, -0.2045], [0.0049, 0.9029, 0.1442], [-0.2045, 0.1442, 0.3231]], "total_site_moment_bohr_magnetons": 0.0, "start_made_by": "relaxation in the learned potential PET-OMat", "start_angstrom": {"symbols": ["Ta", "Ta", "Ta", "Ta", "Ta", "Ta", "Ta", "Ta", "Ta", "Ta", "Ta", "Ta", "Ta", "Ta", "Ta", "Ta", "Ta", "Ta", "Ta", "Ta", "Ta", "Ta", "Ta", "Ta", "Ta", "Ta", "Ta", "Ta", "Ta", "Ta", "Ta", "Ta", "Ta", "Ta", "Ta", "Ta", "Ta", "Ta", "Ta", "Ta", "Ta", "Ta", "Ta", "Ta", "Ta", "Ta", "Ta", "Ta", "Ta", "Ta", "Ta", "Ta", "Ta", "Ta", "Ta", "Ta", "Ta", "Ta", "Ta", "Ta", "Ta", "Ta", "Ta", "Ta", "Ta", "Ta", "Ta", "Ta", "Ta", "In", "Ta", "Ta", "Ta", "Ta", "Ta", "Ta", "Ta", "Ta", "Ta", "Ta", "Ta", "Ta", "Ta", "Ta"], "cell": [[9.9156, 0.0, 0.0], [0.0, 7.390652, 0.0], [-0.110173, -1.354953, 21.16825]], "positions": [[2.349768, 5.753155, 16.462402], [0.712761, 3.4715, 17.208894], [2.367586, 1.211208, 17.73293], [0.705313, -0.948788, 18.568517], [2.354766, 4.177443, 19.356335], [0.699845, 1.946144, 20.058954], [2.35123, -0.236737, 20.774277], [0.823685, 6.241756, 0.381585], [2.456402, 4.055023, 1.136935], [0.807495, 1.835687, 1.833668], [2.448018, 6.967125, 2.630699], [0.797023, 4.82153, 3.472168], [2.444805, 2.510584, 3.997629], [0.733351, 0.227592, 4.743177], [2.397238, 2.828762, 15.158601], [0.741803, 0.50136, 15.182653], [2.451195, 5.735114, 13.839508], [0.777046, 3.454875, 13.099894], [2.423866, 1.178043, 12.597811], [0.778741, 6.375616, 11.713356], [2.43703, 4.137798, 10.944503], [0.78822, 1.887091, 10.28498], [2.441517, -0.344891, 9.517503], [0.79083, 4.84202, 8.631832], [2.447959, 2.583368, 8.111118], [0.828851, 0.295223, 7.395171], [2.445, 5.5256, 6.036609], [0.785998, 3.180746, 6.043883], [5.653641, 5.751856, 16.460541], [4.019625, 3.471103, 17.209455], [5.672707, 1.210003, 17.734719], [4.014092, -0.94875, 18.568594], [5.660482, 4.174712, 19.348895], [4.008752, 1.946175, 20.058873], [5.658991, -0.248173, 20.787629], [4.091468, 6.241918, 0.381383], [5.765132, 4.060983, 1.157551], [4.094973, 1.835541, 1.833176], [5.709219, 6.957321, 2.510678], [4.10331, 4.822903, 3.471279], [5.743727, 2.558567, 3.973072], [4.121733, 0.229142, 4.740379], [5.703665, 2.826664, 15.156803], [4.046261, 0.501533, 15.184131], [5.756196, 5.73268, 13.838117], [4.080232, 3.455671, 13.100277], [5.72776, 1.178997, 12.602089], [4.088968, 6.375604, 11.712858], [5.742405, 4.134498, 10.948235], [4.088883, 1.887637, 10.285018], [5.740277, -0.347874, 9.51413], [4.089985, 4.843301, 8.632734], [5.74829, 2.58219, 8.122362], [4.090495, 0.299287, 7.390337], [5.734886, 5.506952, 6.176167], [4.108835, 3.184746, 6.042307], [8.960825, 5.752108, 16.460919], [7.323926, 3.470361, 17.211694], [8.978299, 1.210106, 17.734261], [7.317322, -0.951471, 18.565024], [8.965322, 4.174857, 19.348687], [7.312271, 1.948522, 20.051613], [8.959845, -0.248556, 20.787553], [7.416173, 6.240271, 0.384378], [9.064188, 4.060645, 1.158127], [7.410109, 1.837176, 1.814883], [9.10336, 6.956485, 2.512287], [7.410001, 4.807822, 3.460523], [9.061021, 2.555752, 3.976999], [7.382105, 0.217782, 4.694414], [9.006021, 2.826577, 15.15662], [7.351764, 0.498361, 15.185762], [9.062374, 5.732577, 13.838359], [7.386357, 3.452657, 13.097958], [9.034985, 1.178671, 12.602132], [7.391455, 6.375211, 11.716761], [9.047356, 4.134318, 10.948169], [7.396141, 1.876738, 10.282652], [9.055663, -0.347531, 9.515269], [7.39886, 4.877294, 8.640011], [9.061516, 2.580853, 8.121416], [7.41682, 0.370134, 7.446536], [9.070852, 5.501731, 6.170583], [7.402121, 3.244634, 6.077458]]}, "relaxed_by_dft_angstrom": {"symbols": ["Ta", "Ta", "Ta", "Ta", "Ta", "Ta", "Ta", "Ta", "Ta", "Ta", "Ta", "Ta", "Ta", "Ta", "Ta", "Ta", "Ta", "Ta", "Ta", "Ta", "Ta", "Ta", "Ta", "Ta", "Ta", "Ta", "Ta", "Ta", "Ta", "Ta", "Ta", "Ta", "Ta", "Ta", "Ta", "Ta", "Ta", "Ta", "Ta", "Ta", "Ta", "Ta", "Ta", "Ta", "Ta", "Ta", "Ta", "Ta", "Ta", "Ta", "Ta", "Ta", "Ta", "Ta", "Ta", "Ta", "Ta", "Ta", "Ta", "Ta", "Ta", "Ta", "Ta", "Ta", "Ta", "Ta", "Ta", "Ta", "Ta", "In", "Ta", "Ta", "Ta", "Ta", "Ta", "Ta", "Ta", "Ta", "Ta", "Ta", "Ta", "Ta", "Ta", "Ta"], "cell": [[9.9156, 0.0, 0.0], [0.0, 7.390652, 0.0], [-0.110173, -1.354953, 21.16825]], "positions": [[2.364373, 5.742155, 16.464423], [0.719494, 3.457134, 17.213521], [2.372991, 1.196109, 17.727337], [0.714355, -0.969899, 18.575116], [2.363981, 4.15601, 19.361101], [0.70846, 1.924798, 20.060193], [2.361536, -0.256122, 20.782825], [0.841374, 6.222233, 0.385173], [2.466644, 4.0333, 1.145067], [0.823857, 1.817796, 1.838429], [2.461332, 6.952133, 2.650054], [0.820303, 4.807148, 3.461847], [2.459065, 2.501979, 4.017536], [0.746653, 0.239678, 4.76101], [2.393809, 2.824687, 15.159978], [0.740313, 0.50222, 15.16423], [2.424252, 5.734974, 13.841006], [0.761149, 3.467617, 13.108435], [2.41368, 1.199957, 12.588631], [0.763439, 6.400707, 11.72395], [2.422671, 4.163767, 10.950747], [0.773453, 1.916211, 10.281164], [2.426379, -0.31725, 9.527951], [0.779176, 4.866881, 8.633256], [2.433065, 2.607037, 8.115839], [0.794107, 0.312734, 7.405447], [2.445139, 5.522711, 6.013729], [0.772962, 3.176421, 6.048327], [5.666555, 5.739797, 16.463346], [4.02604, 3.456918, 17.213773], [5.676759, 1.193237, 17.729728], [4.022136, -0.969683, 18.574724], [5.669329, 4.158884, 19.354938], [4.017915, 1.924904, 20.059744], [5.663444, -0.266239, 20.788472], [4.095475, 6.222315, 0.383893], [5.773155, 4.034148, 1.147403], [4.106642, 1.817724, 1.837059], [5.714613, 6.926806, 2.50489], [4.099471, 4.807672, 3.462219], [5.752149, 2.55977, 3.952952], [4.179028, 0.238289, 4.756706], [5.703586, 2.829153, 15.158957], [4.047003, 0.502681, 15.165085], [5.73281, 5.738226, 13.837069], [4.067538, 3.468459, 13.108728], [5.716881, 1.195252, 12.595082], [4.075982, 6.400867, 11.723479], [5.725424, 4.162487, 10.953222], [4.07374, 1.91656, 10.282014], [5.729668, -0.313753, 9.517255], [4.081667, 4.867403, 8.63376], [5.729757, 2.626992, 8.139692], [4.064972, 0.313627, 7.40153], [5.741281, 5.499618, 6.173377], [4.12044, 3.177072, 6.046187], [8.97588, 5.740646, 16.464351], [7.330789, 3.456902, 17.218586], [8.984986, 1.193206, 17.729839], [7.32574, -0.969577, 18.574545], [8.975045, 4.159067, 19.354842], [7.321208, 1.935824, 20.046731], [8.976379, -0.266099, 20.789056], [7.426622, 6.21968, 0.377479], [9.077344, 4.033551, 1.14813], [7.423973, 1.802817, 1.807053], [9.126437, 6.925715, 2.507084], [7.417948, 4.789176, 3.45516], [9.080708, 2.559176, 3.957155], [7.418641, 0.227689, 4.661143], [8.999604, 2.828176, 15.158679], [7.35076, 0.500569, 15.175131], [9.031861, 5.736445, 13.837893], [7.372365, 3.463474, 13.101751], [9.026459, 1.194715, 12.594613], [7.37791, 6.401346, 11.716749], [9.03623, 4.162391, 10.952812], [7.382357, 1.908772, 10.279241], [9.036611, -0.313214, 9.515354], [7.38912, 4.906133, 8.643377], [9.049465, 2.625269, 8.13744], [7.378264, 0.40136, 7.408024], [9.063754, 5.49722, 6.166662], [7.401452, 3.22048, 6.067939]]}}, {"cell": "Σ5(210) tilt boundary with one In", "site": "in place of one Ta, 0.1 Å from site 3, with like sites only 2.63 Å apart, 12 neighbours at 2.75–3.26 Å and the next at 4.29", "energy_from_the_grain_eV": -0.162, "k_mesh": [3, 5, 2], "energy_eV": -830976.4281604467, "stress_GPa": [[0.4734, -0.0051, -0.207], [-0.0051, 0.8649, 0.4679], [-0.207, 0.4679, 0.3021]], "total_site_moment_bohr_magnetons": 0.0, "start_made_by": "relaxation in the learned potential PET-OMat", "start_angstrom": {"symbols": ["Ta", "Ta", "Ta", "Ta", "Ta", "Ta", "Ta", "Ta", "Ta", "Ta", "Ta", "Ta", "Ta", "Ta", "Ta", "Ta", "Ta", "Ta", "Ta", "Ta", "Ta", "Ta", "Ta", "Ta", "Ta", "In", "Ta", "Ta", "Ta", "Ta", "Ta", "Ta", "Ta", "Ta", "Ta", "Ta", "Ta", "Ta", "Ta", "Ta", "Ta", "Ta", "Ta", "Ta", "Ta", "Ta", "Ta", "Ta", "Ta", "Ta", "Ta", "Ta", "Ta", "Ta", "Ta", "Ta", "Ta", "Ta", "Ta", "Ta", "Ta", "Ta", "Ta", "Ta", "Ta", "Ta", "Ta", "Ta", "Ta", "Ta", "Ta", "Ta", "Ta", "Ta", "Ta", "Ta", "Ta", "Ta", "Ta", "Ta", "Ta", "Ta", "Ta", "Ta"], "cell": [[9.9156, 0.0, 0.0], [0.0, 7.390652, 0.0], [-0.110173, -1.354953, 21.16825]], "positions": [[2.355417, 5.744812, 16.477762], [0.713484, 3.467076, 17.215676], [2.368564, 1.207549, 17.737417], [0.708175, -0.951599, 18.575647], [2.35545, 4.181033, 19.364794], [0.701666, 1.953277, 20.062971], [2.352336, -0.23377, 20.77793], [0.804706, 6.259878, 0.404427], [2.455655, 4.069498, 1.131195], [0.798656, 1.834478, 1.831455], [2.454972, 6.98068, 2.602221], [0.796181, 4.847366, 3.46101], [2.44662, 2.557505, 3.978876], [0.781173, 0.341043, 4.653994], [2.399358, 2.814373, 15.165497], [0.743881, 0.490089, 15.174787], [2.445365, 5.710216, 13.862999], [0.774023, 3.436131, 13.109881], [2.423865, 1.166314, 12.592171], [0.780807, 6.36406, 11.74706], [2.434497, 4.137244, 10.928405], [0.785947, 1.891416, 10.30699], [2.479087, -0.364165, 9.603467], [0.788007, 4.838559, 8.640058], [2.451512, 2.581312, 8.129869], [0.807575, 0.242978, 7.405601], [2.459435, 5.515511, 5.947491], [0.791492, 3.250001, 6.02373], [5.660587, 5.746397, 16.474943], [4.019838, 3.468901, 17.219054], [5.673267, 1.206309, 17.735505], [4.014336, -0.95266, 18.578231], [5.660782, 4.181923, 19.366592], [4.008574, 1.953825, 20.062237], [5.656882, -0.236134, 20.784152], [4.10913, 6.261284, 0.411658], [5.762067, 4.07049, 1.137677], [4.10775, 1.844293, 1.83214], [5.753136, 6.978063, 2.614298], [4.105584, 4.812319, 3.463219], [5.748271, 2.559818, 3.998019], [4.091469, 0.277899, 4.718276], [5.700849, 2.818765, 15.164687], [4.050339, 0.489201, 15.162075], [5.752903, 5.712925, 13.849881], [4.07719, 3.436886, 13.102187], [5.729866, 1.180728, 12.597661], [4.096884, 6.369191, 11.754063], [5.741399, 4.13775, 10.946051], [4.098607, 1.891121, 10.280439], [5.746295, -0.347554, 9.512525], [4.093802, 4.860586, 8.624228], [5.751151, 2.541988, 8.105413], [4.083694, 0.255092, 7.374784], [5.749546, 5.520527, 6.02343], [4.078577, 3.191741, 6.061987], [8.963825, 5.745458, 16.478728], [7.32325, 3.468185, 17.219062], [8.978177, 1.207199, 17.73714], [7.317433, -0.953173, 18.579004], [8.965745, 4.180834, 19.3651], [7.310642, 1.953646, 20.062831], [8.961324, -0.234282, 20.778418], [7.417507, 6.260941, 0.41204], [9.067324, 4.069362, 1.132422], [7.405927, 1.843355, 1.833133], [9.053454, 6.98123, 2.605835], [7.405501, 4.811611, 3.464174], [9.050698, 2.55339, 3.980401], [7.36736, 0.273891, 4.717044], [9.002666, 2.813836, 15.16521], [7.354325, 0.489273, 15.158593], [9.062689, 5.709689, 13.863599], [7.386148, 3.436849, 13.102286], [9.035197, 1.166602, 12.591595], [7.381718, 6.369462, 11.754032], [9.048802, 4.136944, 10.928246], [7.389437, 1.891438, 10.279877], [9.012799, -0.364239, 9.602759], [7.396734, 4.860056, 8.623812], [9.052651, 2.581051, 8.130059], [7.447685, 0.254509, 7.374123], [9.042492, 5.511682, 5.947208], [7.417201, 3.189861, 6.0629]]}, "relaxed_by_dft_angstrom": {"symbols": ["Ta", "Ta", "Ta", "Ta", "Ta", "Ta", "Ta", "Ta", "Ta", "Ta", "Ta", "Ta", "Ta", "Ta", "Ta", "Ta", "Ta", "Ta", "Ta", "Ta", "Ta", "Ta", "Ta", "Ta", "Ta", "In", "Ta", "Ta", "Ta", "Ta", "Ta", "Ta", "Ta", "Ta", "Ta", "Ta", "Ta", "Ta", "Ta", "Ta", "Ta", "Ta", "Ta", "Ta", "Ta", "Ta", "Ta", "Ta", "Ta", "Ta", "Ta", "Ta", "Ta", "Ta", "Ta", "Ta", "Ta", "Ta", "Ta", "Ta", "Ta", "Ta", "Ta", "Ta", "Ta", "Ta", "Ta", "Ta", "Ta", "Ta", "Ta", "Ta", "Ta", "Ta", "Ta", "Ta", "Ta", "Ta", "Ta", "Ta", "Ta", "Ta", "Ta", "Ta"], "cell": [[9.9156, 0.0, 0.0], [0.0, 7.390652, 0.0], [-0.110173, -1.354953, 21.16825]], "positions": [[2.365274, 5.764733, 16.494576], [0.721658, 3.484602, 17.203069], [2.373211, 1.225079, 17.737041], [0.716076, -0.93829, 18.587367], [2.363018, 4.192756, 19.361878], [0.710174, 1.969978, 20.059697], [2.362327, -0.215698, 20.783611], [0.815291, 6.288005, 0.40761], [2.468672, 4.09671, 1.12993], [0.812099, 1.864994, 1.826793], [2.462275, 7.013449, 2.615135], [0.805043, 4.873279, 3.450834], [2.466926, 2.605992, 3.958993], [0.813963, 0.376785, 4.712695], [2.402325, 2.803993, 15.161764], [0.741437, 0.483782, 15.161717], [2.429342, 5.672222, 13.875325], [0.761994, 3.401073, 13.114503], [2.419071, 1.130887, 12.582078], [0.767101, 6.321969, 11.757432], [2.420426, 4.097769, 10.942806], [0.771572, 1.83805, 10.309239], [2.479049, -0.404522, 9.619343], [0.777235, 4.820981, 8.637341], [2.443156, 2.586328, 8.151624], [0.773579, 0.251329, 7.455748], [2.447996, 5.493397, 5.921944], [0.793049, 3.18728, 6.030211], [5.671689, 5.775059, 16.486173], [4.02668, 3.488146, 17.212057], [5.678806, 1.225396, 17.731666], [4.024047, -0.937768, 18.587401], [5.670072, 4.194436, 19.362683], [4.016427, 1.972171, 20.057447], [5.666955, -0.211804, 20.788269], [4.114518, 6.285609, 0.408243], [5.771729, 4.095527, 1.135792], [4.120629, 1.86683, 1.829833], [5.766706, 7.000587, 2.608842], [4.110208, 4.836199, 3.464074], [5.762007, 2.585986, 3.990672], [4.129721, 0.293188, 4.711409], [5.698722, 2.827129, 15.155813], [4.048963, 0.488408, 15.152053], [5.728536, 5.679566, 13.857089], [4.065981, 3.395888, 13.091948], [5.720647, 1.145782, 12.583448], [4.087246, 6.330331, 11.750353], [5.729096, 4.105227, 10.936829], [4.08652, 1.860084, 10.273475], [5.731873, -0.37553, 9.484762], [4.09509, 4.841253, 8.637078], [5.736609, 2.528605, 8.082888], [4.01458, 0.26438, 7.354969], [5.749801, 5.522802, 6.067215], [4.070971, 3.179194, 6.056587], [8.979904, 5.765058, 16.494165], [7.331247, 3.488342, 17.210382], [8.983615, 1.225101, 17.736601], [7.323778, -0.937809, 18.587244], [8.975954, 4.192656, 19.361371], [7.320087, 1.971941, 20.05705], [8.971228, -0.215861, 20.783224], [7.432463, 6.285549, 0.408026], [9.073983, 4.096654, 1.13007], [7.419976, 1.866436, 1.830155], [9.073567, 7.014317, 2.616821], [7.41715, 4.835586, 3.464228], [9.059038, 2.603826, 3.959876], [7.400608, 0.291634, 4.707941], [8.998655, 2.803302, 15.161584], [7.34986, 0.488986, 15.149856], [9.027423, 5.6729, 13.874601], [7.373792, 3.396193, 13.092911], [9.020388, 1.13141, 12.582193], [7.362761, 6.33066, 11.7502], [9.036069, 4.097511, 10.942967], [7.372839, 1.860627, 10.272884], [8.981979, -0.404591, 9.61743], [7.376338, 4.840713, 8.637189], [9.031009, 2.585447, 8.148627], [7.4474, 0.265673, 7.351672], [9.052873, 5.491909, 5.924732], [7.427235, 3.179439, 6.055051]]}}], "run_times": ["r²SCAN equation of state in the DFT code (1 atoms): 13 s on 16 vCPUs (Intel Xeon).", "vibrations with the learned potential PET-OMat (128 atoms): 99 s on 16 vCPUs (AMD EPYC).", "search for sites, and vibrations, with the learned potential PET-OMat, 4 runs (80 to 128 atoms): 111 to 208 s each on 16 vCPUs (AMD EPYC).", "r²SCAN relaxation, 13 runs (80 to 128 atoms): 41 to 1,652 s each on 16 vCPUs (AMD EPYC, Intel Xeon).", "search for the boundary's structure with the learned potential PET-OMat, 3 runs (80 to 108 atoms): 35 to 61 s each on 16 vCPUs (AMD EPYC)."]}